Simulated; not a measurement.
{"material": "Se in Mo at 750 K", "family": "solutes at the grain boundaries of liners, plugs and other chip metals", "design": {"metal": "Mo", "solute": "Se", "kelvin": 750}, "subject": "A solute's segregation to high-angle grain boundaries of a metal", "method": "The DFT code: r²SCAN with PAW at 420 eV and Gaussian smearing of 0.2 eV, extrapolated to none, with spin where the host is Co, and a starting spin on solutes that may keep one. One solute lies in a crystal of 96 to 128 atoms, or at one of three high-angle boundaries in a periodic bicrystal of 80 to 112. The learned potential PET-OMat (or PET-MAD, for Ti, and for O and F in Co, Mo and W) picks up to four sites at each, and DFT relaxes them. The boundaries' widths, the harmonic vibrations and the thermal expansion come from such a potential. White and Coghlan's isotherm combines the sites. Each energy is corrected, from DFT's stress, for the strain that the cell would release if the grain could swell or the boundary widen. The boundary's stiffness is the potential's.", "check_against_measurements": {"summary": "No usable free energy of one solute was found measured in any of these metals, so the checks are on others. On fourteen pairs in Cu, Ni, Al, Pt and Nb, the change between two solutes was 0.28 eV off, against 0.46 for predicting no change, and on ten in Fe it was 0.55 against 0.35, mostly since P and S were 1.1 and 0.7 eV too strong, with nearly every large change in the right direction. The measured values were about 0.6 of ours, so the error grows with the strength. Four pairs in hcp metals were checked, which is too few for a verdict. Ca and Y in Mg (−0.37 and −0.25 eV) were near the −0.32 and −0.27 that we derived from single boundaries' profiles (Mouhib 2024, whose own value from the peak is about −0.16, and Robson 2016). Co and Cr in Zr were too strong by 1.2 and 0.5 eV, against tracer diffusion's −0.07 and 0 (Corvalán Moya 2007), and the cause is unchecked. In an as-grown Ru film, which needn't be at equilibrium, one impurity that segregates in our calculation wasn't enriched at the boundaries (Wang and co-workers). Nothing checks the deepest site or the added volume, and the clean boundaries' energies, which the reports print, failed a check against hot metals, by threefold in W and Mo.", "properties": {"free energy of segregation to the boundaries": {"bar": "unchecked", "least_change_taken_as_resolved": "0.7 eV"}}, "failed": {"a clean boundary's energy": "an error in a change of 0.60 in the logarithm, against a bar of 0.30 and 0.50 for predicting no change"}}, "limits": "Three ordered boundaries stand for a polycrystal's. The sites fill independently, so solutes neither attract nor repel one another, beyond their own images 5 to 10 Å away. Whether the solute would dissolve or precipitate isn't tested. A site is set aside if the boundary rebuilds around it and stays so without the solute. In the small cell one grain can slide about 1 Å towards a solute. Such sites are kept, and their number is rough. A solute with no preference comes out near −0.05 eV, since the sites that are counted can make several monolayers. The boundaries in Ti, hcp Co and Au include twins or other boundaries of low energy, since some that are more general rebuild in the potential. r²SCAN in the DFT code gives hcp Co a fault of −75 mJ/m², against a measured 27 (Korner 1983), and magnetises Pd, which is held nonmagnetic here. The causes are unchecked. A solute with spin starts from one state in each cell, and no lower one is sought. In test cells of non-magnetic metals, of which only Cu's had a grain boundary, other starts lowered none by more than 0.13 eV, except Co in Au (0.7 eV). At the twist boundaries of Ti and hcp Co, the k-mesh lacks some of the cell's symmetry along its long axis, which the DFT code may warn of. The effect wasn't measured.", "values": [{"property": "volume that one dissolved atom adds", "value": -0.673, "unit": "Å³"}, {"property": "free energy of segregation to the boundaries", "value": -1.43, "unit": "eV"}, {"property": "segregation energy at the deepest site that was calculated", "value": -1.948, "unit": "eV"}], "free_energy_of_segregation_eV_by_kelvin": {"400": -1.561, "500": -1.519, "600": -1.481, "700": -1.446, "800": -1.415, "900": -1.387}, "report": "Mo is bcc here, with a = 3.151 Å and a bulk modulus of 271 GPa.\nIn the grain, Se (in place of one Mo, 14 neighbours at 2.74–3.18 Å and the next at 4.46) changes the volume by -0.67 Å³, or -4% of one Mo atom's. The learned potential PET-OMat relaxed that cell, and r²SCAN relaxed it further.\nThe energy to move one Se from the grain to each site, without vibrations, so that a negative one attracts it. The learned potential PET-OMat picked and first relaxed these sites, and r²SCAN in the DFT code relaxed them further wherever its forces asked for that. A site's number names a place in that clean boundary, and is the same for every solute in this metal. Its count can take in other sites that are nearly alike.\n  Σ3(111) tilt, clean 2.05 J/m² at 0 K:\n    -1.52 eV, counted as 11.6 sites/nm² (in place of one Mo, 0.3 Å from site 1, with like sites only 2.45 Å apart, 11 neighbours at 2.44–3.37 Å and the next at 3.81)\n    -1.07 eV, counted as 11.6 sites/nm² (in place of one Mo, 0.1 Å from site 2, 13 neighbours at 2.63–3.50 Å and the next at 4.02)\n  Σ5(310) tilt, clean 1.83 J/m² at 0 K:\n    -1.37 eV, counted as 6.4 sites/nm² (in place of one Mo, 0.5 Å from site 1, 10 neighbours at 2.57–3.23 Å and the next at 3.45)\n    -1.35 eV, counted as 12.7 sites/nm² (in place of one Mo, 0.1 Å from site 2, with like sites only 2.54 Å apart, 6 neighbours at 2.53–2.70 Å and the next at 3.02)\n    -0.80 eV, counted as 6.4 sites/nm² (interstitial, 8 neighbours at 2.42–2.64 Å and the next at 3.33)\n  Σ5(210) tilt, clean 2.24 J/m² at 0 K:\n    -1.95 eV, counted as 4.5 sites/nm² (interstitial, 10 neighbours at 2.47–3.08 Å and the next at 3.97)\n    -1.93 eV, counted as 4.5 sites/nm² (in place of one Mo, 0.3 Å from site 3, 6 neighbours at 2.57–2.76 Å and the next at 3.09)\n    -1.76 eV, counted as 4.5 sites/nm² (in place of one Mo, 0.3 Å from site 4, 12 neighbours at 2.53–3.43 Å and the next at 3.94)\n    Sites set aside, since the metal stayed rebuilt in the potential once the solute was gone: 2.\nTo the three boundaries together, at 750 K and a quarter of a monolayer, the free energy of segregation is -1.43 eV. It would be -1.70 without the vibrations and thermal expansion, which are the learned potential's, on the structures that it relaxed.", "cells": [{"cell": "clean grain", "k_mesh": [6, 6, 6], "energy_eV": -635852.1504372944, "stress_GPa": [[0.0661, 0.0, -0.0], [0.0, 0.0661, 0.0], [-0.0, 0.0, 0.0661]], "total_site_moment_bohr_magnetons": 0.0, "start_made_by": "the ideal lattice", "start_angstrom": {"symbols": ["Mo", "Mo", "Mo", "Mo", "Mo", "Mo", "Mo", "Mo", "Mo", "Mo", "Mo", "Mo", "Mo", "Mo", "Mo", "Mo", "Mo", "Mo", "Mo", "Mo", "Mo", "Mo", "Mo", "Mo", "Mo", "Mo", "Mo", "Mo", "Mo", "Mo", "Mo", "Mo", "Mo", "Mo", "Mo", "Mo", "Mo", "Mo", "Mo", "Mo", "Mo", "Mo", "Mo", "Mo", "Mo", "Mo", "Mo", "Mo", "Mo", "Mo", "Mo", "Mo", "Mo", "Mo", "Mo", "Mo", "Mo", "Mo", "Mo", "Mo", "Mo", "Mo", "Mo", "Mo", "Mo", "Mo", "Mo", "Mo", "Mo", "Mo", "Mo", "Mo", "Mo", "Mo", "Mo", "Mo", "Mo", "Mo", "Mo", "Mo", "Mo", "Mo", "Mo", "Mo", "Mo", "Mo", "Mo", "Mo", "Mo", "Mo", "Mo", "Mo", "Mo", "Mo", "Mo", "Mo", "Mo", "Mo", "Mo", "Mo", "Mo", "Mo", "Mo", "Mo", "Mo", "Mo", "Mo", "Mo", "Mo", "Mo", "Mo", "Mo", "Mo", "Mo", "Mo", "Mo", "Mo", "Mo", "Mo", "Mo", "Mo", "Mo", "Mo", "Mo", "Mo", "Mo", "Mo", "Mo"], "cell": [[12.6044, 0.0, 0.0], [0.0, 12.6044, 0.0], [0.0, 0.0, 12.6044]], "positions": [[0.0, 0.0, 0.0], [1.57555, 1.57555, 1.57555], [0.0, 0.0, 3.1511], [1.57555, 1.57555, 4.72665], [0.0, 0.0, 6.3022], [1.57555, 1.57555, 7.87775], [0.0, 0.0, 9.4533], [1.57555, 1.57555, 11.02885], [0.0, 3.1511, 0.0], [1.57555, 4.72665, 1.57555], [0.0, 3.1511, 3.1511], [1.57555, 4.72665, 4.72665], [0.0, 3.1511, 6.3022], [1.57555, 4.72665, 7.87775], [0.0, 3.1511, 9.4533], [1.57555, 4.72665, 11.02885], [0.0, 6.3022, 0.0], [1.57555, 7.87775, 1.57555], [0.0, 6.3022, 3.1511], [1.57555, 7.87775, 4.72665], [0.0, 6.3022, 6.3022], [1.57555, 7.87775, 7.87775], [0.0, 6.3022, 9.4533], [1.57555, 7.87775, 11.02885], [0.0, 9.4533, 0.0], [1.57555, 11.02885, 1.57555], [0.0, 9.4533, 3.1511], [1.57555, 11.02885, 4.72665], [0.0, 9.4533, 6.3022], [1.57555, 11.02885, 7.87775], [0.0, 9.4533, 9.4533], [1.57555, 11.02885, 11.02885], [3.1511, 0.0, 0.0], [4.72665, 1.57555, 1.57555], [3.1511, 0.0, 3.1511], [4.72665, 1.57555, 4.72665], [3.1511, 0.0, 6.3022], [4.72665, 1.57555, 7.87775], [3.1511, 0.0, 9.4533], [4.72665, 1.57555, 11.02885], [3.1511, 3.1511, 0.0], [4.72665, 4.72665, 1.57555], [3.1511, 3.1511, 3.1511], [4.72665, 4.72665, 4.72665], [3.1511, 3.1511, 6.3022], [4.72665, 4.72665, 7.87775], [3.1511, 3.1511, 9.4533], [4.72665, 4.72665, 11.02885], [3.1511, 6.3022, 0.0], [4.72665, 7.87775, 1.57555], [3.1511, 6.3022, 3.1511], [4.72665, 7.87775, 4.72665], [3.1511, 6.3022, 6.3022], [4.72665, 7.87775, 7.87775], [3.1511, 6.3022, 9.4533], [4.72665, 7.87775, 11.02885], [3.1511, 9.4533, 0.0], [4.72665, 11.02885, 1.57555], [3.1511, 9.4533, 3.1511], [4.72665, 11.02885, 4.72665], [3.1511, 9.4533, 6.3022], [4.72665, 11.02885, 7.87775], [3.1511, 9.4533, 9.4533], [4.72665, 11.02885, 11.02885], [6.3022, 0.0, 0.0], [7.87775, 1.57555, 1.57555], [6.3022, 0.0, 3.1511], [7.87775, 1.57555, 4.72665], [6.3022, 0.0, 6.3022], [7.87775, 1.57555, 7.87775], [6.3022, 0.0, 9.4533], [7.87775, 1.57555, 11.02885], [6.3022, 3.1511, 0.0], [7.87775, 4.72665, 1.57555], [6.3022, 3.1511, 3.1511], [7.87775, 4.72665, 4.72665], [6.3022, 3.1511, 6.3022], [7.87775, 4.72665, 7.87775], [6.3022, 3.1511, 9.4533], [7.87775, 4.72665, 11.02885], [6.3022, 6.3022, 0.0], [7.87775, 7.87775, 1.57555], [6.3022, 6.3022, 3.1511], [7.87775, 7.87775, 4.72665], [6.3022, 6.3022, 6.3022], [7.87775, 7.87775, 7.87775], [6.3022, 6.3022, 9.4533], [7.87775, 7.87775, 11.02885], [6.3022, 9.4533, 0.0], [7.87775, 11.02885, 1.57555], [6.3022, 9.4533, 3.1511], [7.87775, 11.02885, 4.72665], [6.3022, 9.4533, 6.3022], [7.87775, 11.02885, 7.87775], [6.3022, 9.4533, 9.4533], [7.87775, 11.02885, 11.02885], [9.4533, 0.0, 0.0], [11.02885, 1.57555, 1.57555], [9.4533, 0.0, 3.1511], [11.02885, 1.57555, 4.72665], [9.4533, 0.0, 6.3022], [11.02885, 1.57555, 7.87775], [9.4533, 0.0, 9.4533], [11.02885, 1.57555, 11.02885], [9.4533, 3.1511, 0.0], [11.02885, 4.72665, 1.57555], [9.4533, 3.1511, 3.1511], [11.02885, 4.72665, 4.72665], [9.4533, 3.1511, 6.3022], [11.02885, 4.72665, 7.87775], [9.4533, 3.1511, 9.4533], [11.02885, 4.72665, 11.02885], [9.4533, 6.3022, 0.0], [11.02885, 7.87775, 1.57555], [9.4533, 6.3022, 3.1511], [11.02885, 7.87775, 4.72665], [9.4533, 6.3022, 6.3022], [11.02885, 7.87775, 7.87775], [9.4533, 6.3022, 9.4533], [11.02885, 7.87775, 11.02885], [9.4533, 9.4533, 0.0], [11.02885, 11.02885, 1.57555], [9.4533, 9.4533, 3.1511], [11.02885, 11.02885, 4.72665], [9.4533, 9.4533, 6.3022], [11.02885, 11.02885, 7.87775], [9.4533, 9.4533, 9.4533], [11.02885, 11.02885, 11.02885]]}, "relaxed_by_dft_angstrom": {"symbols": ["Mo", "Mo", "Mo", "Mo", "Mo", "Mo", "Mo", "Mo", "Mo", "Mo", "Mo", "Mo", "Mo", "Mo", "Mo", "Mo", "Mo", "Mo", "Mo", "Mo", "Mo", "Mo", "Mo", "Mo", "Mo", "Mo", "Mo", "Mo", "Mo", "Mo", "Mo", "Mo", "Mo", "Mo", "Mo", "Mo", "Mo", "Mo", "Mo", "Mo", "Mo", "Mo", "Mo", "Mo", "Mo", "Mo", "Mo", "Mo", "Mo", "Mo", "Mo", "Mo", "Mo", "Mo", "Mo", "Mo", "Mo", "Mo", "Mo", "Mo", "Mo", "Mo", "Mo", "Mo", "Mo", "Mo", "Mo", "Mo", "Mo", "Mo", "Mo", "Mo", "Mo", "Mo", "Mo", "Mo", "Mo", "Mo", "Mo", "Mo", "Mo", "Mo", "Mo", "Mo", "Mo", "Mo", "Mo", "Mo", "Mo", "Mo", "Mo", "Mo", "Mo", "Mo", "Mo", "Mo", "Mo", "Mo", "Mo", "Mo", "Mo", "Mo", "Mo", "Mo", "Mo", "Mo", "Mo", "Mo", "Mo", "Mo", "Mo", "Mo", "Mo", "Mo", "Mo", "Mo", "Mo", "Mo", "Mo", "Mo", "Mo", "Mo", "Mo", "Mo", "Mo", "Mo", "Mo", "Mo"], "cell": [[12.6044, 0.0, 0.0], [0.0, 12.6044, 0.0], [0.0, 0.0, 12.6044]], "positions": [[0.0, 0.0, 0.0], [1.57555, 1.57555, 1.57555], [0.0, 0.0, 3.1511], [1.57555, 1.57555, 4.72665], [0.0, 0.0, 6.3022], [1.57555, 1.57555, 7.87775], [0.0, 0.0, 9.4533], [1.57555, 1.57555, 11.02885], [0.0, 3.1511, 0.0], [1.57555, 4.72665, 1.57555], [0.0, 3.1511, 3.1511], [1.57555, 4.72665, 4.72665], [0.0, 3.1511, 6.3022], [1.57555, 4.72665, 7.87775], [0.0, 3.1511, 9.4533], [1.57555, 4.72665, 11.02885], [0.0, 6.3022, 0.0], [1.57555, 7.87775, 1.57555], [0.0, 6.3022, 3.1511], [1.57555, 7.87775, 4.72665], [0.0, 6.3022, 6.3022], [1.57555, 7.87775, 7.87775], [0.0, 6.3022, 9.4533], [1.57555, 7.87775, 11.02885], [0.0, 9.4533, 0.0], [1.57555, 11.02885, 1.57555], [0.0, 9.4533, 3.1511], [1.57555, 11.02885, 4.72665], [0.0, 9.4533, 6.3022], [1.57555, 11.02885, 7.87775], [0.0, 9.4533, 9.4533], [1.57555, 11.02885, 11.02885], [3.1511, 0.0, 0.0], [4.72665, 1.57555, 1.57555], [3.1511, 0.0, 3.1511], [4.72665, 1.57555, 4.72665], [3.1511, 0.0, 6.3022], [4.72665, 1.57555, 7.87775], [3.1511, 0.0, 9.4533], [4.72665, 1.57555, 11.02885], [3.1511, 3.1511, 0.0], [4.72665, 4.72665, 1.57555], [3.1511, 3.1511, 3.1511], [4.72665, 4.72665, 4.72665], [3.1511, 3.1511, 6.3022], [4.72665, 4.72665, 7.87775], [3.1511, 3.1511, 9.4533], [4.72665, 4.72665, 11.02885], [3.1511, 6.3022, 0.0], [4.72665, 7.87775, 1.57555], [3.1511, 6.3022, 3.1511], [4.72665, 7.87775, 4.72665], [3.1511, 6.3022, 6.3022], [4.72665, 7.87775, 7.87775], [3.1511, 6.3022, 9.4533], [4.72665, 7.87775, 11.02885], [3.1511, 9.4533, 0.0], [4.72665, 11.02885, 1.57555], [3.1511, 9.4533, 3.1511], [4.72665, 11.02885, 4.72665], [3.1511, 9.4533, 6.3022], [4.72665, 11.02885, 7.87775], [3.1511, 9.4533, 9.4533], [4.72665, 11.02885, 11.02885], [6.3022, 0.0, 0.0], [7.87775, 1.57555, 1.57555], [6.3022, 0.0, 3.1511], [7.87775, 1.57555, 4.72665], [6.3022, 0.0, 6.3022], [7.87775, 1.57555, 7.87775], [6.3022, 0.0, 9.4533], [7.87775, 1.57555, 11.02885], [6.3022, 3.1511, 0.0], [7.87775, 4.72665, 1.57555], [6.3022, 3.1511, 3.1511], [7.87775, 4.72665, 4.72665], [6.3022, 3.1511, 6.3022], [7.87775, 4.72665, 7.87775], [6.3022, 3.1511, 9.4533], [7.87775, 4.72665, 11.02885], [6.3022, 6.3022, 0.0], [7.87775, 7.87775, 1.57555], [6.3022, 6.3022, 3.1511], [7.87775, 7.87775, 4.72665], [6.3022, 6.3022, 6.3022], [7.87775, 7.87775, 7.87775], [6.3022, 6.3022, 9.4533], [7.87775, 7.87775, 11.02885], [6.3022, 9.4533, 0.0], [7.87775, 11.02885, 1.57555], [6.3022, 9.4533, 3.1511], [7.87775, 11.02885, 4.72665], [6.3022, 9.4533, 6.3022], [7.87775, 11.02885, 7.87775], [6.3022, 9.4533, 9.4533], [7.87775, 11.02885, 11.02885], [9.4533, 0.0, 0.0], [11.02885, 1.57555, 1.57555], [9.4533, 0.0, 3.1511], [11.02885, 1.57555, 4.72665], [9.4533, 0.0, 6.3022], [11.02885, 1.57555, 7.87775], [9.4533, 0.0, 9.4533], [11.02885, 1.57555, 11.02885], [9.4533, 3.1511, 0.0], [11.02885, 4.72665, 1.57555], [9.4533, 3.1511, 3.1511], [11.02885, 4.72665, 4.72665], [9.4533, 3.1511, 6.3022], [11.02885, 4.72665, 7.87775], [9.4533, 3.1511, 9.4533], [11.02885, 4.72665, 11.02885], [9.4533, 6.3022, 0.0], [11.02885, 7.87775, 1.57555], [9.4533, 6.3022, 3.1511], [11.02885, 7.87775, 4.72665], [9.4533, 6.3022, 6.3022], [11.02885, 7.87775, 7.87775], [9.4533, 6.3022, 9.4533], [11.02885, 7.87775, 11.02885], [9.4533, 9.4533, 0.0], [11.02885, 11.02885, 1.57555], [9.4533, 9.4533, 3.1511], [11.02885, 11.02885, 4.72665], [9.4533, 9.4533, 6.3022], [11.02885, 11.02885, 7.87775], [9.4533, 9.4533, 9.4533], [11.02885, 11.02885, 11.02885]]}}, {"cell": "grain with one Se", "site": "in place of one Mo, 14 neighbours at 2.74–3.18 Å and the next at 4.46", "energy_from_the_grain_eV": 0.0, "k_mesh": [6, 6, 6], "energy_eV": -636361.3363811953, "stress_GPa": [[0.1571, -0.0, -0.0], [-0.0, 0.1571, -0.0], [-0.0, -0.0, 0.1571]], "total_site_moment_bohr_magnetons": 0.0, "start_made_by": "relaxation in the learned potential PET-OMat", "start_angstrom": {"symbols": ["Se", "Mo", "Mo", "Mo", "Mo", "Mo", "Mo", "Mo", "Mo", "Mo", "Mo", "Mo", "Mo", "Mo", "Mo", "Mo", "Mo", "Mo", "Mo", "Mo", "Mo", "Mo", "Mo", "Mo", "Mo", "Mo", "Mo", "Mo", "Mo", "Mo", "Mo", "Mo", "Mo", "Mo", "Mo", "Mo", "Mo", "Mo", "Mo", "Mo", "Mo", "Mo", "Mo", "Mo", "Mo", "Mo", "Mo", "Mo", "Mo", "Mo", "Mo", "Mo", "Mo", "Mo", "Mo", "Mo", "Mo", "Mo", "Mo", "Mo", "Mo", "Mo", "Mo", "Mo", "Mo", "Mo", "Mo", "Mo", "Mo", "Mo", "Mo", "Mo", "Mo", "Mo", "Mo", "Mo", "Mo", "Mo", "Mo", "Mo", "Mo", "Mo", "Mo", "Mo", "Mo", "Mo", "Mo", "Mo", "Mo", "Mo", "Mo", "Mo", "Mo", "Mo", "Mo", "Mo", "Mo", "Mo", "Mo", "Mo", "Mo", "Mo", "Mo", "Mo", "Mo", "Mo", "Mo", "Mo", "Mo", "Mo", "Mo", "Mo", "Mo", "Mo", "Mo", "Mo", "Mo", "Mo", "Mo", "Mo", "Mo", "Mo", "Mo", "Mo", "Mo", "Mo", "Mo", "Mo"], "cell": [[12.6044, 0.0, 0.0], [0.0, 12.6044, 0.0], [0.0, 0.0, 12.6044]], "positions": [[0.000457, 0.001355, 0.004553], [1.574923, 1.575821, 1.579018], [0.000457, 0.001355, 3.182507], [1.579232, 1.58013, 4.734835], [0.000457, 0.001355, 6.306753], [1.579232, 1.58013, 7.87867], [0.000457, 0.001355, 9.430998], [1.574923, 1.575821, 11.034487], [0.000457, 3.17931, 0.004553], [1.579232, 4.731638, 1.583327], [0.000457, 3.150085, 3.153283], [1.575865, 4.727249, 4.730446], [0.000457, 3.151972, 6.306753], [1.575865, 4.727249, 7.88306], [0.000457, 3.150085, 9.460223], [1.579232, 4.731638, 11.030178], [0.000457, 6.303555, 0.004553], [1.579232, 7.875473, 1.583327], [0.000457, 6.303555, 3.155169], [1.575865, 7.879862, 4.730446], [0.000457, 6.303555, 6.306753], [1.575865, 7.879862, 7.88306], [0.000457, 6.303555, 9.458336], [1.579232, 7.875473, 11.030178], [0.000457, 9.427801, 0.004553], [1.574923, 11.03129, 1.579018], [0.000457, 9.457025, 3.153283], [1.579232, 11.026981, 4.734835], [0.000457, 9.455139, 6.306753], [1.579232, 11.026981, 7.87867], [0.000457, 9.457025, 9.460223], [1.574923, 11.03129, 11.034487], [3.178412, 0.001355, 0.004553], [4.73074, 1.58013, 1.583327], [3.149187, 0.001355, 3.153283], [4.726351, 1.576763, 4.730446], [3.151074, 0.001355, 6.306753], [4.726351, 1.576763, 7.88306], [3.149187, 0.001355, 9.460223], [4.73074, 1.58013, 11.030178], [3.149187, 3.150085, 0.004553], [4.726351, 4.727249, 1.579961], [3.148097, 3.148995, 3.152192], [4.729009, 4.729907, 4.733104], [3.151002, 3.1519, 6.306753], [4.729009, 4.729907, 7.880401], [3.148097, 3.148995, 9.461313], [4.726351, 4.727249, 11.033545], [3.151074, 6.303555, 0.004553], [4.726351, 7.879862, 1.579961], [3.151002, 6.303555, 3.155098], [4.729009, 7.877204, 4.733104], [3.152143, 6.303555, 6.306753], [4.729009, 7.877204, 7.880401], [3.151002, 6.303555, 9.458408], [4.726351, 7.879862, 11.033545], [3.149187, 9.457025, 0.004553], [4.73074, 11.026981, 1.583327], [3.148097, 9.458116, 3.152192], [4.726351, 11.030347, 4.730446], [3.151002, 9.45521, 6.306753], [4.726351, 11.030347, 7.88306], [3.148097, 9.458116, 9.461313], [4.73074, 11.026981, 11.030178], [6.302657, 0.001355, 0.004553], [7.874575, 1.58013, 1.583327], [6.302657, 0.001355, 3.155169], [7.878964, 1.576763, 4.730446], [6.302657, 0.001355, 6.306753], [7.878964, 1.576763, 7.88306], [6.302657, 0.001355, 9.458336], [7.874575, 1.58013, 11.030178], [6.302657, 3.151972, 0.004553], [7.878964, 4.727249, 1.579961], [6.302657, 3.1519, 3.155098], [7.876306, 4.729907, 4.733104], [6.302657, 3.153041, 6.306753], [7.876306, 4.729907, 7.880401], [6.302657, 3.1519, 9.458408], [7.878964, 4.727249, 11.033545], [6.302657, 6.303555, 0.004553], [7.878964, 7.879862, 1.579961], [6.302657, 6.303555, 3.156238], [7.876306, 7.877204, 4.733104], [6.302657, 6.303555, 6.306753], [7.876306, 7.877204, 7.880401], [6.302657, 6.303555, 9.457267], [7.878964, 7.879862, 11.033545], [6.302657, 9.455139, 0.004553], [7.874575, 11.026981, 1.583327], [6.302657, 9.45521, 3.155098], [7.878964, 11.030347, 4.730446], [6.302657, 9.45407, 6.306753], [7.878964, 11.030347, 7.88306], [6.302657, 9.45521, 9.458408], [7.874575, 11.026981, 11.030178], [9.426903, 0.001355, 0.004553], [11.030392, 1.575821, 1.579018], [9.456127, 0.001355, 3.153283], [11.026083, 1.58013, 4.734835], [9.454241, 0.001355, 6.306753], [11.026083, 1.58013, 7.87867], [9.456127, 0.001355, 9.460223], [11.030392, 1.575821, 11.034487], [9.456127, 3.150085, 0.004553], [11.026083, 4.731638, 1.583327], [9.457218, 3.148995, 3.152192], [11.029449, 4.727249, 4.730446], [9.454312, 3.1519, 6.306753], [11.029449, 4.727249, 7.88306], [9.457218, 3.148995, 9.461313], [11.026083, 4.731638, 11.030178], [9.454241, 6.303555, 0.004553], [11.026083, 7.875473, 1.583327], [9.454312, 6.303555, 3.155098], [11.029449, 7.879862, 4.730446], [9.453172, 6.303555, 6.306753], [11.029449, 7.879862, 7.88306], [9.454312, 6.303555, 9.458408], [11.026083, 7.875473, 11.030178], [9.456127, 9.457025, 0.004553], [11.030392, 11.03129, 1.579018], [9.457218, 9.458116, 3.152192], [11.026083, 11.026981, 4.734835], [9.454312, 9.45521, 6.306753], [11.026083, 11.026981, 7.87867], [9.457218, 9.458116, 9.461313], [11.030392, 11.03129, 11.034487]]}, "relaxed_by_dft_angstrom": {"symbols": ["Se", "Mo", "Mo", "Mo", "Mo", "Mo", "Mo", "Mo", "Mo", "Mo", "Mo", "Mo", "Mo", "Mo", "Mo", "Mo", "Mo", "Mo", "Mo", "Mo", "Mo", "Mo", "Mo", "Mo", "Mo", "Mo", "Mo", "Mo", "Mo", "Mo", "Mo", "Mo", "Mo", "Mo", "Mo", "Mo", "Mo", "Mo", "Mo", "Mo", "Mo", "Mo", "Mo", "Mo", "Mo", "Mo", "Mo", "Mo", "Mo", "Mo", "Mo", "Mo", "Mo", "Mo", "Mo", "Mo", "Mo", "Mo", "Mo", "Mo", "Mo", "Mo", "Mo", "Mo", "Mo", "Mo", "Mo", "Mo", "Mo", "Mo", "Mo", "Mo", "Mo", "Mo", "Mo", "Mo", "Mo", "Mo", "Mo", "Mo", "Mo", "Mo", "Mo", "Mo", "Mo", "Mo", "Mo", "Mo", "Mo", "Mo", "Mo", "Mo", "Mo", "Mo", "Mo", "Mo", "Mo", "Mo", "Mo", "Mo", "Mo", "Mo", "Mo", "Mo", "Mo", "Mo", "Mo", "Mo", "Mo", "Mo", "Mo", "Mo", "Mo", "Mo", "Mo", "Mo", "Mo", "Mo", "Mo", "Mo", "Mo", "Mo", "Mo", "Mo", "Mo", "Mo", "Mo", "Mo"], "cell": [[12.6044, 0.0, 0.0], [0.0, 12.6044, 0.0], [0.0, 0.0, 12.6044]], "positions": [[0.000457, 0.001355, 0.004553], [1.584711, 1.585609, 1.588807], [0.000457, 0.001355, 3.181256], [1.577256, 1.578154, 4.73627], [0.000457, 0.001355, 6.306753], [1.577256, 1.578154, 7.877235], [0.000457, 0.001355, 9.43225], [1.584711, 1.585609, 11.024699], [0.000457, 3.178058, 0.004553], [1.577256, 4.733073, 1.581351], [0.000457, 3.152542, 3.15574], [1.575771, 4.726092, 4.72929], [0.000457, 3.154356, 6.306753], [1.575771, 4.726092, 7.884216], [0.000457, 3.152542, 9.457766], [1.577256, 4.733073, 11.032154], [0.000457, 6.303555, 0.004553], [1.577256, 7.874038, 1.581351], [0.000457, 6.303555, 3.157554], [1.575771, 7.881019, 4.72929], [0.000457, 6.303555, 6.306753], [1.575771, 7.881019, 7.884216], [0.000457, 6.303555, 9.455952], [1.577256, 7.874038, 11.032154], [0.000457, 9.429052, 0.004553], [1.584711, 11.021502, 1.588807], [0.000457, 9.454568, 3.15574], [1.577256, 11.028957, 4.73627], [0.000457, 9.452754, 6.306753], [1.577256, 11.028957, 7.877235], [0.000457, 9.454568, 9.457766], [1.584711, 11.021502, 11.024699], [3.17716, 0.001355, 0.004553], [4.732175, 1.578154, 1.581351], [3.151644, 0.001355, 3.15574], [4.725194, 1.576669, 4.72929], [3.153458, 0.001355, 6.306753], [4.725194, 1.576669, 7.884216], [3.151644, 0.001355, 9.457766], [4.732175, 1.578154, 11.032154], [3.151644, 3.152542, 0.004553], [4.725194, 4.726092, 1.579867], [3.146494, 3.147392, 3.150589], [4.728194, 4.729092, 4.73229], [3.151456, 3.152354, 6.306753], [4.728194, 4.729092, 7.881216], [3.146494, 3.147392, 9.462917], [4.725194, 4.726092, 11.033639], [3.153458, 6.303555, 0.004553], [4.725194, 7.881019, 1.579867], [3.151456, 6.303555, 3.155552], [4.728194, 7.878018, 4.73229], [3.154411, 6.303555, 6.306753], [4.728194, 7.878018, 7.881216], [3.151456, 6.303555, 9.457954], [4.725194, 7.881019, 11.033639], [3.151644, 9.454568, 0.004553], [4.732175, 11.028957, 1.581351], [3.146494, 9.459719, 3.150589], [4.725194, 11.030441, 4.72929], [3.151456, 9.454756, 6.306753], [4.725194, 11.030441, 7.884216], [3.146494, 9.459719, 9.462917], [4.732175, 11.028957, 11.032154], [6.302657, 0.001355, 0.004553], [7.87314, 1.578154, 1.581351], [6.302657, 0.001355, 3.157554], [7.880121, 1.576669, 4.72929], [6.302657, 0.001355, 6.306753], [7.880121, 1.576669, 7.884216], [6.302657, 0.001355, 9.455952], [7.87314, 1.578154, 11.032154], [6.302657, 3.154356, 0.004553], [7.880121, 4.726092, 1.579867], [6.302657, 3.152354, 3.155552], [7.87712, 4.729092, 4.73229], [6.302657, 3.155309, 6.306753], [7.87712, 4.729092, 7.881216], [6.302657, 3.152354, 9.457954], [7.880121, 4.726092, 11.033639], [6.302657, 6.303555, 0.004553], [7.880121, 7.881019, 1.579867], [6.302657, 6.303555, 3.158506], [7.87712, 7.878018, 4.73229], [6.302657, 6.303555, 6.306753], [7.87712, 7.878018, 7.881216], [6.302657, 6.303555, 9.455], [7.880121, 7.881019, 11.033639], [6.302657, 9.452754, 0.004553], [7.87314, 11.028957, 1.581351], [6.302657, 9.454756, 3.155552], [7.880121, 11.030441, 4.72929], [6.302657, 9.451802, 6.306753], [7.880121, 11.030441, 7.884216], [6.302657, 9.454756, 9.457954], [7.87314, 11.028957, 11.032154], [9.428154, 0.001355, 0.004553], [11.020604, 1.585609, 1.588807], [9.45367, 0.001355, 3.15574], [11.028059, 1.578154, 4.73627], [9.451856, 0.001355, 6.306753], [11.028059, 1.578154, 7.877235], [9.45367, 0.001355, 9.457766], [11.020604, 1.585609, 11.024699], [9.45367, 3.152542, 0.004553], [11.028059, 4.733073, 1.581351], [9.458821, 3.147392, 3.150589], [11.029543, 4.726092, 4.72929], [9.453858, 3.152354, 6.306753], [11.029543, 4.726092, 7.884216], [9.458821, 3.147392, 9.462917], [11.028059, 4.733073, 11.032154], [9.451856, 6.303555, 0.004553], [11.028059, 7.874038, 1.581351], [9.453858, 6.303555, 3.155552], [11.029543, 7.881019, 4.72929], [9.450904, 6.303555, 6.306753], [11.029543, 7.881019, 7.884216], [9.453858, 6.303555, 9.457954], [11.028059, 7.874038, 11.032154], [9.45367, 9.454568, 0.004553], [11.020604, 11.021502, 1.588807], [9.458821, 9.459719, 3.150589], [11.028059, 11.028957, 4.73627], [9.453858, 9.454756, 6.306753], [11.028059, 11.028957, 7.877235], [9.458821, 9.459719, 9.462917], [11.020604, 11.021502, 11.024699]]}}, {"cell": "clean Σ3(111) tilt boundary", "k_mesh": [5, 5, 2], "energy_eV": -476871.49597638065, "stress_GPa": [[2.1327, -0.0106, -0.0031], [-0.0106, 2.119, -0.0477], [-0.0031, -0.0477, 0.9486]], "total_site_moment_bohr_magnetons": 0.0, "start_made_by": "relaxation in the learned potential PET-OMat", "start_angstrom": {"symbols": ["Mo", "Mo", "Mo", "Mo", "Mo", "Mo", "Mo", "Mo", "Mo", "Mo", "Mo", "Mo", "Mo", "Mo", "Mo", "Mo", "Mo", "Mo", "Mo", "Mo", "Mo", "Mo", "Mo", "Mo", "Mo", "Mo", "Mo", "Mo", "Mo", "Mo", "Mo", "Mo", "Mo", "Mo", "Mo", "Mo", "Mo", "Mo", "Mo", "Mo", "Mo", "Mo", "Mo", "Mo", "Mo", "Mo", "Mo", "Mo", "Mo", "Mo", "Mo", "Mo", "Mo", "Mo", "Mo", "Mo", "Mo", "Mo", "Mo", "Mo", "Mo", "Mo", "Mo", "Mo", "Mo", "Mo", "Mo", "Mo", "Mo", "Mo", "Mo", "Mo", "Mo", "Mo", "Mo", "Mo", "Mo", "Mo", "Mo", "Mo", "Mo", "Mo", "Mo", "Mo", "Mo", "Mo", "Mo", "Mo", "Mo", "Mo", "Mo", "Mo", "Mo", "Mo", "Mo", "Mo"], "cell": [[8.912657, 0.0, 0.0], [4.456328, 7.718587, 0.0], [-1.931076, 0.771859, 22.430559]], "positions": [[-0.902626, 1.562331, 17.290466], [1.399694, 2.72393, 18.512611], [3.628939, 4.012371, 19.229863], [-0.82497, 1.433999, 20.139424], [1.400977, 2.724007, 21.103054], [3.631038, 4.007791, 21.969558], [1.105023, 0.664023, 0.485486], [3.335085, 1.947806, 1.35199], [5.561031, 3.237814, 2.315621], [1.107122, 0.659443, 3.225182], [3.336367, 1.947883, 3.942433], [5.638687, 3.109482, 5.164578], [1.254547, 2.976905, 16.066221], [5.712955, 8.122096, 15.34456], [3.481143, 1.694458, 14.435229], [1.254851, 2.977047, 13.47698], [5.709964, 8.125701, 12.613772], [3.482292, 1.692371, 11.679407], [1.25377, 2.979443, 10.775637], [1.254262, 0.405406, 9.841272], [3.48121, 1.694767, 8.978065], [1.254918, 2.977355, 8.019815], [1.25127, 0.409011, 7.110484], [3.481514, 1.694908, 6.388823], [1.325538, 5.421625, 17.290466], [3.627858, 6.583223, 18.512611], [5.857103, 7.871664, 19.229863], [1.403195, 5.293293, 20.139424], [3.629141, 6.5833, 21.103054], [5.859202, 7.867084, 21.969558], [3.333187, 4.523316, 0.485486], [5.563249, 5.8071, 1.35199], [7.789195, 7.097108, 2.315621], [3.335286, 4.518736, 3.225182], [5.564531, 5.807177, 3.942433], [7.866851, 6.968776, 5.164578], [3.482712, 6.836199, 16.066221], [3.484791, 4.262803, 15.34456], [5.709307, 5.553752, 14.435229], [3.483015, 6.83634, 13.47698], [3.4818, 4.266408, 12.613772], [5.710456, 5.551664, 11.679407], [3.481934, 6.838736, 10.775637], [3.482426, 4.264699, 9.841272], [5.709375, 5.55406, 8.978065], [3.483082, 6.836649, 8.019815], [3.479435, 4.268304, 7.110484], [5.709678, 5.554202, 6.388823], [3.553702, 1.562331, 17.290466], [5.856023, 2.72393, 18.512611], [8.085267, 4.012371, 19.229863], [3.631359, 1.433999, 20.139424], [5.857305, 2.724007, 21.103054], [8.087367, 4.007791, 21.969558], [5.561351, 0.664023, 0.485486], [7.791413, 1.947806, 1.35199], [10.017359, 3.237814, 2.315621], [5.56345, 0.659443, 3.225182], [7.792695, 1.947883, 3.942433], [10.095016, 3.109482, 5.164578], [5.710876, 2.976905, 16.066221], [10.169283, 8.122096, 15.34456], [7.937472, 1.694458, 14.435229], [5.711179, 2.977047, 13.47698], [10.166292, 8.125701, 12.613772], [7.93862, 1.692371, 11.679407], [5.710098, 2.979443, 10.775637], [5.71059, 0.405406, 9.841272], [7.937539, 1.694767, 8.978065], [5.711246, 2.977355, 8.019815], [5.707599, 0.409011, 7.110484], [7.937842, 1.694908, 6.388823], [5.781867, 5.421625, 17.290466], [8.084187, 6.583223, 18.512611], [10.313432, 7.871664, 19.229863], [5.859523, 5.293293, 20.139424], [8.085469, 6.5833, 21.103054], [10.315531, 7.867084, 21.969558], [7.789516, 4.523316, 0.485486], [10.019577, 5.8071, 1.35199], [12.245523, 7.097108, 2.315621], [7.791615, 4.518736, 3.225182], [10.020859, 5.807177, 3.942433], [12.32318, 6.968776, 5.164578], [7.93904, 6.836199, 16.066221], [7.941119, 4.262803, 15.34456], [10.165636, 5.553752, 14.435229], [7.939343, 6.83634, 13.47698], [7.938128, 4.266408, 12.613772], [10.166784, 5.551664, 11.679407], [7.938262, 6.838736, 10.775637], [7.938754, 4.264699, 9.841272], [10.165703, 5.55406, 8.978065], [7.93941, 6.836649, 8.019815], [7.935763, 4.268304, 7.110484], [10.166006, 5.554202, 6.388823]]}, "relaxed_by_dft_angstrom": {"symbols": ["Mo", "Mo", "Mo", "Mo", "Mo", "Mo", "Mo", "Mo", "Mo", "Mo", "Mo", "Mo", "Mo", "Mo", "Mo", "Mo", "Mo", "Mo", "Mo", "Mo", "Mo", "Mo", "Mo", "Mo", "Mo", "Mo", "Mo", "Mo", "Mo", "Mo", "Mo", "Mo", "Mo", "Mo", "Mo", "Mo", "Mo", "Mo", "Mo", "Mo", "Mo", "Mo", "Mo", "Mo", "Mo", "Mo", "Mo", "Mo", "Mo", "Mo", "Mo", "Mo", "Mo", "Mo", "Mo", "Mo", "Mo", "Mo", "Mo", "Mo", "Mo", "Mo", "Mo", "Mo", "Mo", "Mo", "Mo", "Mo", "Mo", "Mo", "Mo", "Mo", "Mo", "Mo", "Mo", "Mo", "Mo", "Mo", "Mo", "Mo", "Mo", "Mo", "Mo", "Mo", "Mo", "Mo", "Mo", "Mo", "Mo", "Mo", "Mo", "Mo", "Mo", "Mo", "Mo", "Mo"], "cell": [[8.912657, 0.0, 0.0], [4.456328, 7.718587, 0.0], [-1.931076, 0.771859, 22.430559]], "positions": [[-0.900266, 1.562659, 17.299248], [1.403379, 2.722577, 18.505559], [3.626514, 4.017454, 19.21225], [-0.82319, 1.432791, 20.157596], [1.39836, 2.728034, 21.085466], [3.630454, 4.008203, 21.99138], [1.105607, 0.66361, 0.463664], [3.337702, 1.943779, 1.369579], [5.559251, 3.239023, 2.297448], [1.109548, 0.654359, 3.242795], [3.332682, 1.949237, 3.949485], [5.636327, 3.109155, 5.155797], [1.253321, 2.978602, 16.075356], [5.714002, 8.118224, 15.353528], [3.479322, 1.69687, 14.428457], [1.25583, 2.973703, 13.498294], [5.709014, 8.126909, 12.601157], [3.481327, 1.693572, 11.690782], [1.254734, 2.978241, 10.764262], [1.255211, 0.404198, 9.853887], [3.480231, 1.69811, 8.95675], [1.256739, 2.974943, 8.026587], [1.250223, 0.412883, 7.101516], [3.48274, 1.693211, 6.379689], [1.327898, 5.421952, 17.299248], [3.631543, 6.58187, 18.505559], [5.854678, 7.876748, 19.21225], [1.404974, 5.292084, 20.157596], [3.626524, 6.587328, 21.085466], [5.858618, 7.867497, 21.99138], [3.333771, 4.522904, 0.463664], [5.565866, 5.803073, 1.369579], [7.787415, 7.098316, 2.297448], [3.337712, 4.513653, 3.242795], [5.560846, 5.80853, 3.949485], [7.864491, 6.968448, 5.155797], [3.481485, 6.837896, 16.075356], [3.485838, 4.258931, 15.353528], [5.707486, 5.556164, 14.428457], [3.483994, 6.832996, 13.498294], [3.48085, 4.267615, 12.601157], [5.709491, 5.552866, 11.690782], [3.482898, 6.837535, 10.764262], [3.483375, 4.263492, 9.853887], [5.708395, 5.557404, 8.95675], [3.484903, 6.834237, 8.026587], [3.478387, 4.272176, 7.101516], [5.710904, 5.552505, 6.379689], [3.556062, 1.562659, 17.299248], [5.859707, 2.722577, 18.505559], [8.082842, 4.017454, 19.21225], [3.633139, 1.432791, 20.157596], [5.854688, 2.728034, 21.085466], [8.086783, 4.008203, 21.99138], [5.561936, 0.66361, 0.463664], [7.79403, 1.943779, 1.369579], [10.01558, 3.239023, 2.297448], [5.565876, 0.654359, 3.242795], [7.789011, 1.949237, 3.949485], [10.092656, 3.109155, 5.155797], [5.70965, 2.978602, 16.075356], [10.17033, 8.118224, 15.353528], [7.935651, 1.69687, 14.428457], [5.712159, 2.973703, 13.498294], [10.165342, 8.126909, 12.601157], [7.937656, 1.693572, 11.690782], [5.711063, 2.978241, 10.764262], [5.71154, 0.404198, 9.853887], [7.936559, 1.69811, 8.95675], [5.713068, 2.974943, 8.026587], [5.706552, 0.412883, 7.101516], [7.939069, 1.693211, 6.379689], [5.784226, 5.421952, 17.299248], [8.087871, 6.58187, 18.505559], [10.311006, 7.876748, 19.21225], [5.861303, 5.292084, 20.157596], [8.082852, 6.587328, 21.085466], [10.314947, 7.867497, 21.99138], [7.7901, 4.522904, 0.463664], [10.022194, 5.803073, 1.369579], [12.243744, 7.098316, 2.297448], [7.79404, 4.513653, 3.242795], [10.017175, 5.80853, 3.949485], [12.32082, 6.968448, 5.155797], [7.937814, 6.837896, 16.075356], [7.942166, 4.258931, 15.353528], [10.163815, 5.556164, 14.428457], [7.940323, 6.832996, 13.498294], [7.937178, 4.267615, 12.601157], [10.16582, 5.552866, 11.690782], [7.939227, 6.837535, 10.764262], [7.939704, 4.263492, 9.853887], [10.164723, 5.557404, 8.95675], [7.941232, 6.834237, 8.026587], [7.934716, 4.272176, 7.101516], [10.167233, 5.552505, 6.379689]]}}, {"cell": "Σ3(111) tilt boundary with one Se", "site": "in place of one Mo, 0.3 Å from site 1, with like sites only 2.45 Å apart, 11 neighbours at 2.44–3.37 Å and the next at 3.81", "energy_from_the_grain_eV": -1.524, "k_mesh": [5, 5, 2], "energy_eV": -477382.202214822, "stress_GPa": [[2.3392, -0.0066, 0.068], [-0.0066, 1.778, 0.1847], [0.068, 0.1847, 1.4708]], "total_site_moment_bohr_magnetons": 0.0, "start_made_by": "relaxation in the learned potential PET-OMat", "start_angstrom": {"symbols": ["Mo", "Mo", "Mo", "Mo", "Mo", "Mo", "Mo", "Mo", "Mo", "Mo", "Mo", "Mo", "Mo", "Mo", "Mo", "Mo", "Mo", "Mo", "Mo", "Mo", "Mo", "Mo", "Mo", "Mo", "Mo", "Mo", "Mo", "Mo", "Mo", "Mo", "Mo", "Mo", "Mo", "Mo", "Mo", "Mo", "Mo", "Mo", "Mo", "Mo", "Mo", "Mo", "Mo", "Mo", "Mo", "Mo", "Mo", "Mo", "Mo", "Mo", "Mo", "Mo", "Mo", "Mo", "Mo", "Mo", "Mo", "Mo", "Mo", "Mo", "Mo", "Mo", "Mo", "Mo", "Mo", "Mo", "Mo", "Mo", "Mo", "Mo", "Mo", "Mo", "Mo", "Mo", "Mo", "Mo", "Mo", "Mo", "Mo", "Mo", "Mo", "Mo", "Se", "Mo", "Mo", "Mo", "Mo", "Mo", "Mo", "Mo", "Mo", "Mo", "Mo", "Mo", "Mo", "Mo"], "cell": [[8.912657, 0.0, 0.0], [4.456328, 7.718587, 0.0], [-1.931076, 0.771859, 22.430559]], "positions": [[-0.894122, 1.572205, 17.304435], [1.46204, 2.780991, 18.516172], [3.685891, 4.074868, 19.221756], [-0.761114, 1.491178, 20.17549], [1.456637, 2.785252, 21.100919], [3.692826, 4.066972, 22.004537], [1.168283, 0.720427, 0.501003], [3.400478, 2.006189, 1.37682], [5.622935, 3.325731, 2.306571], [1.172857, 0.698673, 3.272632], [3.414336, 2.013496, 3.949872], [5.639766, 3.125044, 5.172868], [1.204787, 2.938574, 16.082333], [5.665201, 8.076696, 15.354231], [3.428606, 1.653784, 14.429422], [1.206718, 2.932442, 13.498268], [5.658378, 8.083276, 12.599124], [3.431287, 1.650692, 11.688264], [1.20401, 2.938922, 10.7596], [1.203761, 0.358659, 9.850762], [3.429095, 1.65955, 8.953861], [1.204329, 2.938191, 8.030987], [1.199119, 0.377083, 7.105429], [3.434949, 1.63939, 6.375638], [1.334109, 5.431883, 17.304972], [3.691835, 6.641796, 18.516624], [5.915708, 7.932204, 19.228151], [1.466147, 5.350467, 20.172214], [3.68691, 6.646728, 21.102444], [5.924915, 7.92265, 22.003897], [3.391708, 4.580318, 0.488265], [5.627055, 5.850803, 1.380926], [7.81974, 7.166825, 2.301842], [3.376951, 4.571685, 3.298355], [5.622602, 5.852487, 3.953262], [7.862792, 6.98069, 5.181562], [3.432613, 6.797195, 16.082314], [3.437631, 4.217167, 15.356584], [5.657034, 5.512501, 14.429168], [3.434637, 6.790849, 13.498119], [3.430332, 4.225168, 12.598926], [5.65872, 5.509174, 11.688039], [3.428467, 6.792599, 10.755846], [3.430494, 4.222224, 9.848199], [5.657684, 5.514302, 8.949854], [3.417473, 6.77929, 8.016283], [3.413873, 4.237623, 7.070665], [5.660398, 5.532057, 6.377583], [3.56203, 1.572234, 17.305227], [5.921728, 2.78123, 18.516522], [8.142296, 4.075734, 19.227322], [3.695018, 1.490867, 20.16901], [5.917559, 2.785163, 21.101038], [8.149205, 4.070083, 22.006494], [5.62455, 0.728714, 0.480388], [7.854609, 2.006387, 1.377174], [10.078807, 3.264795, 2.316431], [5.627842, 0.732576, 3.249912], [7.83265, 2.01426, 3.950612], [10.096972, 2.981228, 5.219355], [5.660266, 2.938307, 16.083272], [10.122368, 8.076506, 15.354926], [7.885183, 1.65392, 14.429863], [5.662926, 2.931975, 13.499297], [10.115156, 8.083213, 12.599926], [7.886518, 1.650521, 11.688691], [5.659917, 2.935889, 10.762113], [5.660343, 0.357508, 9.8479], [7.88607, 1.659548, 8.954838], [5.660134, 2.938427, 8.020312], [5.656674, 0.358947, 7.118017], [7.881075, 1.641618, 6.375973], [5.790141, 5.432158, 17.304395], [8.147991, 6.639927, 18.509864], [10.369248, 7.932635, 19.22778], [5.923968, 5.35051, 20.172637], [8.143766, 6.645171, 21.10011], [10.373146, 7.922572, 22.004458], [7.85701, 4.580052, 0.487893], [10.083231, 5.855104, 1.406698], [12.33766, 7.167736, 2.303674], [7.879782, 4.573517, 3.299182], [10.082319, 6.027243, 3.900855], [12.335455, 6.983795, 5.180554], [7.889193, 6.797588, 16.079146], [7.893736, 4.216825, 15.356345], [10.113168, 5.512409, 14.428056], [7.891406, 6.790903, 13.496173], [7.886836, 4.224926, 12.598908], [10.115484, 5.510088, 11.68527], [7.89187, 6.79278, 10.755938], [7.890028, 4.222059, 9.848893], [10.113937, 5.507668, 8.930949], [7.903616, 6.779359, 8.017337], [7.898834, 4.236742, 7.07319], [10.114658, 5.4688, 6.252864]]}, "relaxed_by_dft_angstrom": {"symbols": ["Mo", "Mo", "Mo", "Mo", "Mo", "Mo", "Mo", "Mo", "Mo", "Mo", "Mo", "Mo", "Mo", "Mo", "Mo", "Mo", "Mo", "Mo", "Mo", "Mo", "Mo", "Mo", "Mo", "Mo", "Mo", "Mo", "Mo", "Mo", "Mo", "Mo", "Mo", "Mo", "Mo", "Mo", "Mo", "Mo", "Mo", "Mo", "Mo", "Mo", "Mo", "Mo", "Mo", "Mo", "Mo", "Mo", "Mo", "Mo", "Mo", "Mo", "Mo", "Mo", "Mo", "Mo", "Mo", "Mo", "Mo", "Mo", "Mo", "Mo", "Mo", "Mo", "Mo", "Mo", "Mo", "Mo", "Mo", "Mo", "Mo", "Mo", "Mo", "Mo", "Mo", "Mo", "Mo", "Mo", "Mo", "Mo", "Mo", "Mo", "Mo", "Mo", "Se", "Mo", "Mo", "Mo", "Mo", "Mo", "Mo", "Mo", "Mo", "Mo", "Mo", "Mo", "Mo", "Mo"], "cell": [[8.912657, 0.0, 0.0], [4.456328, 7.718587, 0.0], [-1.931076, 0.771859, 22.430559]], "positions": [[-0.895437, 1.572223, 17.299572], [1.458579, 2.788242, 18.517863], [3.682252, 4.080003, 19.235169], [-0.762853, 1.502897, 20.176537], [1.450916, 2.798393, 21.104995], [3.691304, 4.082951, 22.00744], [1.167932, 0.731526, 0.512878], [3.385134, 2.023239, 1.377937], [5.623278, 3.357134, 2.29075], [1.167268, 0.714134, 3.290525], [3.419526, 2.048789, 3.963408], [5.641188, 3.123531, 5.146184], [1.207887, 2.928044, 16.084906], [5.669883, 8.069262, 15.352636], [3.429307, 1.643367, 14.430138], [1.210305, 2.922872, 13.498479], [5.658778, 8.071523, 12.600086], [3.43134, 1.635222, 11.68475], [1.203704, 2.925486, 10.76275], [1.20393, 0.340914, 9.847983], [3.428443, 1.646146, 8.963404], [1.205069, 2.923808, 8.026338], [1.202325, 0.351694, 7.112046], [3.432093, 1.607535, 6.381891], [1.331541, 5.430906, 17.299887], [3.689961, 6.651943, 18.518469], [5.9107, 7.939958, 19.241693], [1.465791, 5.362696, 20.167049], [3.682751, 6.656578, 21.104944], [5.921582, 7.9397, 21.998293], [3.391896, 4.598946, 0.489031], [5.622606, 5.87202, 1.38133], [7.833735, 7.183758, 2.326367], [3.363158, 4.599616, 3.286783], [5.622612, 5.867899, 3.974915], [7.88524, 6.979743, 5.1882], [3.435568, 6.786174, 16.083998], [3.444044, 4.210257, 15.355648], [5.658406, 5.501284, 14.429645], [3.438459, 6.781852, 13.498829], [3.430696, 4.213742, 12.600369], [5.65982, 5.496535, 11.687165], [3.426086, 6.780167, 10.758048], [3.429493, 4.204994, 9.849715], [5.659909, 5.497816, 8.959929], [3.409719, 6.750186, 8.011487], [3.435347, 4.208245, 7.059321], [5.662722, 5.519037, 6.393751], [3.561293, 1.571134, 17.302105], [5.919681, 2.789351, 18.51789], [8.137679, 4.085146, 19.237638], [3.693176, 1.503392, 20.161971], [5.917143, 2.796486, 21.105385], [8.148054, 4.079436, 22.003011], [5.622032, 0.752717, 0.473877], [7.861899, 2.022931, 1.378503], [10.076896, 3.28081, 2.332581], [5.621313, 0.793701, 3.212441], [7.828984, 2.04767, 3.963216], [10.099401, 2.992132, 5.231227], [5.663111, 2.926719, 16.083565], [10.12781, 8.069015, 15.351955], [7.8883, 1.64378, 14.429866], [5.665841, 2.923759, 13.496668], [10.116434, 8.071878, 12.602785], [7.888229, 1.634712, 11.685485], [5.660041, 2.923738, 10.762391], [5.660648, 0.339216, 9.846894], [7.891432, 1.646261, 8.964085], [5.659646, 2.915609, 8.019932], [5.660821, 0.350938, 7.128657], [7.887065, 1.611601, 6.38171], [5.791873, 5.431687, 17.304109], [8.145179, 6.649429, 18.503577], [10.365338, 7.940295, 19.237206], [5.920696, 5.362096, 20.167389], [8.140549, 6.657688, 21.09337], [10.37385, 7.939745, 21.999594], [7.853826, 4.599463, 0.487928], [10.077511, 5.878009, 1.348044], [12.32291, 7.185303, 2.324198], [7.881383, 4.601726, 3.28627], [10.088932, 6.082015, 3.87695], [12.31678, 6.983282, 5.185628], [7.891568, 6.787457, 16.074351], [7.89823, 4.208576, 15.354912], [10.11523, 5.50149, 14.429083], [7.894264, 6.782028, 13.49468], [7.888085, 4.21372, 12.600379], [10.116623, 5.496762, 11.68125], [7.894396, 6.779956, 10.758272], [7.891243, 4.204674, 9.850161], [10.116584, 5.484264, 8.934049], [7.913082, 6.750278, 8.012816], [7.883885, 4.206575, 7.063691], [10.114318, 5.445551, 6.235593]]}}, {"cell": "Σ3(111) tilt boundary with one Se", "site": "in place of one Mo, 0.1 Å from site 2, 13 neighbours at 2.63–3.50 Å and the next at 4.02", "energy_from_the_grain_eV": -1.066, "k_mesh": [5, 5, 2], "energy_eV": -477381.74511260435, "stress_GPa": [[2.1277, -0.0234, 0.0083], [-0.0234, 2.1203, -0.1601], [0.0083, -0.1601, 0.5034]], "total_site_moment_bohr_magnetons": 0.0, "start_made_by": "relaxation in the learned potential PET-OMat", "start_angstrom": {"symbols": ["Mo", "Mo", "Mo", "Mo", "Mo", "Mo", "Mo", "Mo", "Mo", "Mo", "Mo", "Mo", "Mo", "Mo", "Mo", "Mo", "Mo", "Mo", "Mo", "Mo", "Mo", "Mo", "Mo", "Mo", "Mo", "Mo", "Mo", "Mo", "Mo", "Mo", "Mo", "Mo", "Mo", "Mo", "Mo", "Mo", "Mo", "Mo", "Mo", "Mo", "Mo", "Mo", "Mo", "Mo", "Mo", "Mo", "Mo", "Mo", "Mo", "Mo", "Mo", "Mo", "Mo", "Mo", "Mo", "Mo", "Mo", "Mo", "Mo", "Mo", "Mo", "Mo", "Mo", "Mo", "Mo", "Mo", "Mo", "Mo", "Mo", "Mo", "Mo", "Mo", "Mo", "Mo", "Mo", "Mo", "Mo", "Mo", "Mo", "Mo", "Mo", "Se", "Mo", "Mo", "Mo", "Mo", "Mo", "Mo", "Mo", "Mo", "Mo", "Mo", "Mo", "Mo", "Mo", "Mo"], "cell": [[8.912657, 0.0, 0.0], [4.456328, 7.718587, 0.0], [-1.931076, 0.771859, 22.430559]], "positions": [[-0.898053, 1.566223, 17.305106], [1.414822, 2.728464, 18.512356], [3.637734, 4.022062, 19.217956], [-0.813438, 1.436108, 20.165576], [1.410854, 2.732486, 21.094977], [3.639611, 4.008728, 22.003641], [1.114123, 0.665454, 0.462188], [3.351766, 1.94804, 1.387786], [5.556394, 3.232474, 2.295553], [1.107008, 0.649417, 3.264714], [3.355899, 1.930944, 3.952075], [5.585612, 3.080726, 5.201779], [1.244719, 2.983429, 16.082251], [5.705985, 8.122961, 15.359311], [3.470138, 1.701192, 14.434682], [1.246153, 2.97816, 13.503352], [5.699233, 8.131039, 12.606498], [3.47144, 1.697957, 11.698198], [1.243768, 2.983222, 10.770065], [1.243874, 0.40807, 9.859039], [3.46941, 1.702059, 8.96601], [1.242076, 2.981789, 8.03868], [1.234591, 0.421492, 7.124647], [3.472862, 1.697276, 6.382138], [1.33013, 5.425604, 17.304817], [3.645867, 6.585678, 18.511879], [5.86656, 7.882706, 19.21717], [1.417374, 5.299463, 20.166363], [3.642396, 6.589446, 21.084337], [5.872171, 7.877017, 22.001049], [3.347203, 4.52952, 0.464832], [5.546632, 5.823929, 1.35008], [7.801814, 7.122567, 2.281788], [3.353732, 4.522714, 3.275017], [5.610079, 5.788259, 3.935715], [7.864608, 6.993181, 5.173922], [3.472235, 6.84297, 16.081507], [3.477555, 4.263271, 15.359064], [5.698812, 5.560417, 14.434628], [3.474761, 6.837945, 13.503114], [3.471437, 4.272761, 12.607196], [5.700153, 5.557464, 11.695952], [3.47222, 6.843331, 10.769108], [3.472661, 4.270588, 9.862395], [5.698806, 5.562652, 8.960411], [3.471374, 6.844586, 8.026241], [3.464481, 4.279923, 7.134831], [5.673206, 5.566052, 6.372899], [3.557902, 1.566497, 17.305489], [5.871144, 2.730882, 18.511953], [8.095822, 4.021965, 19.218391], [3.648189, 1.436046, 20.165347], [5.867215, 2.736897, 21.084261], [8.104733, 4.00892, 22.004302], [5.581478, 0.664624, 0.462139], [7.807193, 1.916479, 1.352716], [10.049641, 3.230595, 2.300617], [5.604848, 0.646114, 3.265453], [7.809541, 2.010086, 3.927057], [10.164302, 3.069045, 5.210579], [5.700985, 2.982884, 16.081288], [10.162401, 8.122646, 15.359178], [7.926761, 1.701338, 14.434606], [5.703682, 2.978118, 13.503129], [10.156182, 8.131227, 12.605687], [7.927664, 1.698518, 11.69346], [5.701452, 2.983104, 10.769502], [5.701193, 0.408192, 9.857665], [7.925885, 1.706205, 8.955714], [5.705704, 2.981951, 8.035335], [5.700339, 0.418971, 7.12306], [7.927295, 1.692792, 6.3428], [5.786062, 5.425949, 17.298261], [8.096846, 6.585945, 18.51192], [10.323288, 7.881359, 19.218561], [5.874312, 5.295824, 20.166388], [8.091532, 6.589224, 21.084185], [10.32796, 7.8713, 22.016087], [7.804009, 4.526163, 0.472735], [10.065845, 5.822212, 1.350569], [12.257659, 7.100959, 2.350647], [7.805004, 4.536579, 3.155799], [9.995047, 5.778486, 3.929156], [12.32282, 6.974847, 5.167407], [7.929689, 6.8431, 16.081609], [7.934737, 4.263266, 15.359568], [10.154603, 5.56025, 14.434611], [7.931338, 6.837278, 13.50322], [7.927623, 4.272222, 12.605547], [10.155232, 5.557609, 11.695233], [7.929054, 6.842023, 10.768592], [7.929213, 4.269281, 9.855685], [10.152024, 5.562583, 8.958435], [7.929533, 6.832893, 8.024788], [7.925266, 4.279126, 7.112635], [10.174117, 5.56279, 6.356648]]}, "relaxed_by_dft_angstrom": {"symbols": ["Mo", "Mo", "Mo", "Mo", "Mo", "Mo", "Mo", "Mo", "Mo", "Mo", "Mo", "Mo", "Mo", "Mo", "Mo", "Mo", "Mo", "Mo", "Mo", "Mo", "Mo", "Mo", "Mo", "Mo", "Mo", "Mo", "Mo", "Mo", "Mo", "Mo", "Mo", "Mo", "Mo", "Mo", "Mo", "Mo", "Mo", "Mo", "Mo", "Mo", "Mo", "Mo", "Mo", "Mo", "Mo", "Mo", "Mo", "Mo", "Mo", "Mo", "Mo", "Mo", "Mo", "Mo", "Mo", "Mo", "Mo", "Mo", "Mo", "Mo", "Mo", "Mo", "Mo", "Mo", "Mo", "Mo", "Mo", "Mo", "Mo", "Mo", "Mo", "Mo", "Mo", "Mo", "Mo", "Mo", "Mo", "Mo", "Mo", "Mo", "Mo", "Se", "Mo", "Mo", "Mo", "Mo", "Mo", "Mo", "Mo", "Mo", "Mo", "Mo", "Mo", "Mo", "Mo", "Mo"], "cell": [[8.912657, 0.0, 0.0], [4.456328, 7.718587, 0.0], [-1.931076, 0.771859, 22.430559]], "positions": [[-0.899802, 1.566827, 17.297713], [1.412731, 2.726249, 18.512672], [3.636662, 4.016899, 19.208588], [-0.815798, 1.429163, 20.157093], [1.410341, 2.727558, 21.091749], [3.632976, 3.999273, 21.986116], [1.107771, 0.657236, 0.463879], [3.349101, 1.941441, 1.371465], [5.525741, 3.207141, 2.285894], [1.107571, 0.64248, 3.266186], [3.354625, 1.926385, 3.955751], [5.593733, 3.085205, 5.222121], [1.2453, 2.984819, 16.083948], [5.706057, 8.125352, 15.35598], [3.468813, 1.70507, 14.433553], [1.246594, 2.981877, 13.505117], [5.69802, 8.134938, 12.613188], [3.471851, 1.70276, 11.702367], [1.245213, 2.988707, 10.778585], [1.241608, 0.414193, 9.8646], [3.470308, 1.708453, 8.9784], [1.241281, 2.990937, 8.039502], [1.239663, 0.42291, 7.146804], [3.480953, 1.694966, 6.386535], [1.329002, 5.428055, 17.297863], [3.644983, 6.582424, 18.506103], [5.866868, 7.880791, 19.207585], [1.417863, 5.299503, 20.15764], [3.637418, 6.58625, 21.078166], [5.871883, 7.876747, 21.982809], [3.345261, 4.530359, 0.467479], [5.559739, 5.811295, 1.347087], [7.800992, 7.151851, 2.271571], [3.350958, 4.51487, 3.26316], [5.618005, 5.770357, 3.927244], [7.867037, 6.983111, 5.207071], [3.470011, 6.8465, 16.078534], [3.477881, 4.26549, 15.356566], [5.698375, 5.563282, 14.436566], [3.474503, 6.841799, 13.501634], [3.471497, 4.277061, 12.61298], [5.701571, 5.560896, 11.700101], [3.472517, 6.848326, 10.776205], [3.472888, 4.278818, 9.866172], [5.701061, 5.567299, 8.97298], [3.47293, 6.850621, 8.023158], [3.469625, 4.28796, 7.152925], [5.687232, 5.572522, 6.369966], [3.555673, 1.568337, 17.295875], [5.870304, 2.726961, 18.509295], [8.095302, 4.017371, 19.210563], [3.649165, 1.430233, 20.15731], [5.867087, 2.727584, 21.079331], [8.110932, 3.999402, 21.986628], [5.585652, 0.655559, 0.460799], [7.804793, 1.929309, 1.349304], [10.071523, 3.209662, 2.298548], [5.599377, 0.638189, 3.272626], [7.809477, 2.010015, 3.912523], [10.166141, 3.070049, 5.232261], [5.698865, 2.983294, 16.080461], [10.162395, 8.125653, 15.355621], [7.927405, 1.705906, 14.437543], [5.703562, 2.981386, 13.504733], [10.156924, 8.135211, 12.613258], [7.927777, 1.704804, 11.698128], [5.699801, 2.988533, 10.777828], [5.704482, 0.413955, 9.863041], [7.928743, 1.711101, 8.966883], [5.711764, 2.991648, 8.040265], [5.703756, 0.42104, 7.148402], [7.930693, 1.708418, 6.333148], [5.785078, 5.426029, 17.299501], [8.096138, 6.582501, 18.506932], [10.323368, 7.876384, 19.215693], [5.872494, 5.293184, 20.158374], [8.095615, 6.585702, 21.078432], [10.328195, 7.865875, 22.021938], [7.803128, 4.519519, 0.429549], [10.048607, 5.810534, 1.346413], [12.255672, 7.096456, 2.372112], [7.797608, 4.531746, 3.113154], [9.986526, 5.759765, 3.914059], [12.323555, 6.973262, 5.182491], [7.930247, 6.847631, 16.078909], [7.933796, 4.265791, 15.35828], [10.154146, 5.561949, 14.437474], [7.931866, 6.84106, 13.504334], [7.927205, 4.27612, 12.61234], [10.15434, 5.560995, 11.699366], [7.929275, 6.849664, 10.779058], [7.930693, 4.27485, 9.852446], [10.154105, 5.566231, 8.969768], [7.931845, 6.837353, 8.040556], [7.926078, 4.285286, 7.138351], [10.164629, 5.568643, 6.347641]]}}, {"cell": "clean Σ5(310) tilt boundary", "k_mesh": [4, 3, 2], "energy_eV": -536478.7036538422, "stress_GPa": [[3.341, 0.0, -0.0], [0.0, 1.9473, -0.0], [-0.0, -0.0, 0.4191]], "total_site_moment_bohr_magnetons": 0.0, "start_made_by": "relaxation in the learned potential PET-OMat", "start_angstrom": {"symbols": ["Mo", "Mo", "Mo", "Mo", "Mo", "Mo", "Mo", "Mo", "Mo", "Mo", "Mo", "Mo", "Mo", "Mo", "Mo", "Mo", "Mo", "Mo", "Mo", "Mo", "Mo", "Mo", "Mo", "Mo", "Mo", "Mo", "Mo", "Mo", "Mo", "Mo", "Mo", "Mo", "Mo", "Mo", "Mo", "Mo", "Mo", "Mo", "Mo", "Mo", "Mo", "Mo", "Mo", "Mo", "Mo", "Mo", "Mo", "Mo", "Mo", "Mo", "Mo", "Mo", "Mo", "Mo", "Mo", "Mo", "Mo", "Mo", "Mo", "Mo", "Mo", "Mo", "Mo", "Mo", "Mo", "Mo", "Mo", "Mo", "Mo", "Mo", "Mo", "Mo", "Mo", "Mo", "Mo", "Mo", "Mo", "Mo", "Mo", "Mo", "Mo", "Mo", "Mo", "Mo", "Mo", "Mo", "Mo", "Mo", "Mo", "Mo", "Mo", "Mo", "Mo", "Mo", "Mo", "Mo", "Mo", "Mo", "Mo", "Mo", "Mo", "Mo", "Mo", "Mo", "Mo", "Mo", "Mo", "Mo"], "cell": [[9.4533, 0.0, 0.0], [0.0, 9.964653, 0.0], [0.0, 0.0, 18.447028]], "positions": [[1.595761, 3.231498, 14.533209], [3.253524, 1.236072, 15.439747], [3.229547, 4.246029, 16.446156], [1.664673, 2.236497, 17.459469], [0.089123, 0.262707, 18.42249], [3.229547, 3.235501, 0.988775], [1.677974, 1.263132, 1.995184], [1.595761, 4.250032, 2.901722], [3.5426, 2.213315, 4.105708], [1.96705, 0.285889, 13.329222], [2.338338, 3.231498, 12.125236], [0.680576, 1.236072, 11.218698], [3.855652, 4.246029, 10.212289], [2.269427, 2.236497, 9.198976], [0.693877, 0.262707, 8.235955], [3.855652, 3.235501, 7.222642], [2.256126, 1.263132, 6.216233], [2.338338, 4.250032, 5.309695], [3.171311, 8.213825, 14.533209], [4.829074, 6.218399, 15.439747], [4.805097, 9.228356, 16.446156], [3.240223, 7.218823, 17.459469], [1.664673, 5.245033, 18.42249], [4.805097, 8.217828, 0.988775], [3.253524, 6.245458, 1.995184], [3.171311, 9.232358, 2.901722], [5.11815, 7.195641, 4.105708], [3.5426, 5.268216, 13.329222], [3.913888, 8.213825, 12.125236], [2.256126, 6.218399, 11.218698], [5.431202, 9.228356, 10.212289], [3.844977, 7.218823, 9.198976], [2.269427, 5.245033, 8.235955], [5.431202, 8.217828, 7.222642], [3.831676, 6.245458, 6.216233], [3.913888, 9.232358, 5.309695], [4.746861, 3.231498, 14.533209], [6.404624, 1.236072, 15.439747], [6.380647, 4.246029, 16.446156], [4.815773, 2.236497, 17.459469], [3.240223, 0.262707, 18.42249], [6.380647, 3.235501, 0.988775], [4.829074, 1.263132, 1.995184], [4.746861, 4.250032, 2.901722], [6.6937, 2.213315, 4.105708], [5.11815, 0.285889, 13.329222], [5.489438, 3.231498, 12.125236], [3.831676, 1.236072, 11.218698], [7.006752, 4.246029, 10.212289], [5.420527, 2.236497, 9.198976], [3.844977, 0.262707, 8.235955], [7.006752, 3.235501, 7.222642], [5.407226, 1.263132, 6.216233], [5.489438, 4.250032, 5.309695], [6.322411, 8.213825, 14.533209], [7.980174, 6.218399, 15.439747], [7.956197, 9.228356, 16.446156], [6.391323, 7.218823, 17.459469], [4.815773, 5.245033, 18.42249], [7.956197, 8.217828, 0.988775], [6.404624, 6.245458, 1.995184], [6.322411, 9.232358, 2.901722], [8.26925, 7.195641, 4.105708], [6.6937, 5.268216, 13.329222], [7.064988, 8.213825, 12.125236], [5.407226, 6.218399, 11.218698], [8.582302, 9.228356, 10.212289], [6.996077, 7.218823, 9.198976], [5.420527, 5.245033, 8.235955], [8.582302, 8.217828, 7.222642], [6.982776, 6.245458, 6.216233], [7.064988, 9.232358, 5.309695], [7.897961, 3.231498, 14.533209], [0.102424, 1.236072, 15.439747], [0.078447, 4.246029, 16.446156], [7.966873, 2.236497, 17.459469], [6.391323, 0.262707, 18.42249], [0.078447, 3.235501, 0.988775], [7.980174, 1.263132, 1.995184], [7.897961, 4.250032, 2.901722], [0.3915, 2.213315, 4.105708], [8.26925, 0.285889, 13.329222], [8.640538, 3.231498, 12.125236], [6.982776, 1.236072, 11.218698], [0.704552, 4.246029, 10.212289], [8.571627, 2.236497, 9.198976], [6.996077, 0.262707, 8.235955], [0.704552, 3.235501, 7.222642], [8.558326, 1.263132, 6.216233], [8.640538, 4.250032, 5.309695], [0.020211, 8.213825, 14.533209], [1.677974, 6.218399, 15.439747], [1.653997, 9.228356, 16.446156], [0.089123, 7.218823, 17.459469], [7.966873, 5.245033, 18.42249], [1.653997, 8.217828, 0.988775], [0.102424, 6.245458, 1.995184], [0.020211, 9.232358, 2.901722], [1.96705, 7.195641, 4.105708], [0.3915, 5.268216, 13.329222], [0.762788, 8.213825, 12.125236], [8.558326, 6.218399, 11.218698], [2.280102, 9.228356, 10.212289], [0.693877, 7.218823, 9.198976], [8.571627, 5.245033, 8.235955], [2.280102, 8.217828, 7.222642], [0.680576, 6.245458, 6.216233], [0.762788, 9.232358, 5.309695]]}, "relaxed_by_dft_angstrom": {"symbols": ["Mo", "Mo", "Mo", "Mo", "Mo", "Mo", "Mo", "Mo", "Mo", "Mo", "Mo", "Mo", "Mo", "Mo", "Mo", "Mo", "Mo", "Mo", "Mo", "Mo", "Mo", "Mo", "Mo", "Mo", "Mo", "Mo", "Mo", "Mo", "Mo", "Mo", "Mo", "Mo", "Mo", "Mo", "Mo", "Mo", "Mo", "Mo", "Mo", "Mo", "Mo", "Mo", "Mo", "Mo", "Mo", "Mo", "Mo", "Mo", "Mo", "Mo", "Mo", "Mo", "Mo", "Mo", "Mo", "Mo", "Mo", "Mo", "Mo", "Mo", "Mo", "Mo", "Mo", "Mo", "Mo", "Mo", "Mo", "Mo", "Mo", "Mo", "Mo", "Mo", "Mo", "Mo", "Mo", "Mo", "Mo", "Mo", "Mo", "Mo", "Mo", "Mo", "Mo", "Mo", "Mo", "Mo", "Mo", "Mo", "Mo", "Mo", "Mo", "Mo", "Mo", "Mo", "Mo", "Mo", "Mo", "Mo", "Mo", "Mo", "Mo", "Mo", "Mo", "Mo", "Mo", "Mo", "Mo", "Mo"], "cell": [[9.4533, 0.0, 0.0], [0.0, 9.964653, 0.0], [0.0, 0.0, 18.447028]], "positions": [[1.545399, 3.231397, 14.525687], [3.215386, 1.236383, 15.444027], [3.210681, 4.246553, 16.451432], [1.638104, 2.239576, 17.453276], [0.062554, 0.259628, 18.428683], [3.210681, 3.234977, 0.983498], [1.639836, 1.262821, 1.990903], [1.545399, 4.250133, 2.909244], [3.5426, 2.216938, 4.105708], [1.96705, 0.282266, 13.329222], [2.388701, 3.231397, 12.132758], [0.718713, 1.236383, 11.214417], [3.874518, 4.246553, 10.207012], [2.295996, 2.239576, 9.205169], [0.720446, 0.259628, 8.229762], [3.874518, 3.234977, 7.227918], [2.294263, 1.262821, 6.220513], [2.388701, 4.250133, 5.302173], [3.120949, 8.213724, 14.525687], [4.790936, 6.218709, 15.444027], [4.786231, 9.22888, 16.451432], [3.213654, 7.221902, 17.453276], [1.638104, 5.241955, 18.428683], [4.786231, 8.217304, 0.983498], [3.215386, 6.245147, 1.990903], [3.120949, 9.23246, 2.909244], [5.11815, 7.199264, 4.105708], [3.5426, 5.264593, 13.329222], [3.964251, 8.213724, 12.132758], [2.294263, 6.218709, 11.214417], [5.450068, 9.22888, 10.207012], [3.871546, 7.221902, 9.205169], [2.295996, 5.241955, 8.229762], [5.450068, 8.217304, 7.227918], [3.869813, 6.245147, 6.220513], [3.964251, 9.23246, 5.302173], [4.696499, 3.231397, 14.525687], [6.366486, 1.236383, 15.444027], [6.361781, 4.246553, 16.451432], [4.789204, 2.239576, 17.453276], [3.213654, 0.259628, 18.428683], [6.361781, 3.234977, 0.983498], [4.790936, 1.262821, 1.990903], [4.696499, 4.250133, 2.909244], [6.6937, 2.216938, 4.105708], [5.11815, 0.282266, 13.329222], [5.539801, 3.231397, 12.132758], [3.869813, 1.236383, 11.214417], [7.025618, 4.246553, 10.207012], [5.447096, 2.239576, 9.205169], [3.871546, 0.259628, 8.229762], [7.025618, 3.234977, 7.227918], [5.445363, 1.262821, 6.220513], [5.539801, 4.250133, 5.302173], [6.272049, 8.213724, 14.525687], [7.942036, 6.218709, 15.444027], [7.937331, 9.22888, 16.451432], [6.364754, 7.221902, 17.453276], [4.789204, 5.241955, 18.428683], [7.937331, 8.217304, 0.983498], [6.366486, 6.245147, 1.990903], [6.272049, 9.23246, 2.909244], [8.26925, 7.199264, 4.105708], [6.6937, 5.264593, 13.329222], [7.115351, 8.213724, 12.132758], [5.445363, 6.218709, 11.214417], [8.601168, 9.22888, 10.207012], [7.022646, 7.221902, 9.205169], [5.447096, 5.241955, 8.229762], [8.601168, 8.217304, 7.227918], [7.020913, 6.245147, 6.220513], [7.115351, 9.23246, 5.302173], [7.847599, 3.231397, 14.525687], [0.064286, 1.236383, 15.444027], [0.059581, 4.246553, 16.451432], [7.940304, 2.239576, 17.453276], [6.364754, 0.259628, 18.428683], [0.059581, 3.234977, 0.983498], [7.942036, 1.262821, 1.990903], [7.847599, 4.250133, 2.909244], [0.3915, 2.216938, 4.105708], [8.26925, 0.282266, 13.329222], [8.690901, 3.231397, 12.132758], [7.020913, 1.236383, 11.214417], [0.723418, 4.246553, 10.207012], [8.598196, 2.239576, 9.205169], [7.022646, 0.259628, 8.229762], [0.723418, 3.234977, 7.227918], [8.596463, 1.262821, 6.220513], [8.690901, 4.250133, 5.302173], [-0.030151, 8.213724, 14.525687], [1.639836, 6.218709, 15.444027], [1.635131, 9.22888, 16.451432], [0.062554, 7.221902, 17.453276], [7.940304, 5.241955, 18.428683], [1.635131, 8.217304, 0.983498], [0.064286, 6.245147, 1.990903], [-0.030151, 9.23246, 2.909244], [1.96705, 7.199264, 4.105708], [0.3915, 5.264593, 13.329222], [0.813151, 8.213724, 12.132758], [8.596463, 6.218709, 11.214417], [2.298968, 9.22888, 10.207012], [0.720446, 7.221902, 9.205169], [8.598196, 5.241955, 8.229762], [2.298968, 8.217304, 7.227918], [0.718713, 6.245147, 6.220513], [0.813151, 9.23246, 5.302173]]}}, {"cell": "Σ5(310) tilt boundary with one Se", "site": "in place of one Mo, 0.5 Å from site 1, 10 neighbours at 2.57–3.23 Å and the next at 3.45", "energy_from_the_grain_eV": -1.37, "k_mesh": [4, 3, 2], "energy_eV": -536989.2579392589, "stress_GPa": [[3.3344, -0.0086, -0.5402], [-0.0086, 1.9178, -0.0902], [-0.5402, -0.0902, 0.1056]], "total_site_moment_bohr_magnetons": 0.0, "start_made_by": "relaxation in the learned potential PET-OMat", "start_angstrom": {"symbols": ["Mo", "Mo", "Mo", "Mo", "Mo", "Mo", "Mo", "Mo", "Mo", "Mo", "Mo", "Mo", "Mo", "Mo", "Mo", "Mo", "Mo", "Mo", "Mo", "Mo", "Mo", "Mo", "Mo", "Mo", "Mo", "Mo", "Mo", "Mo", "Mo", "Mo", "Mo", "Mo", "Mo", "Mo", "Mo", "Mo", "Mo", "Mo", "Mo", "Mo", "Mo", "Mo", "Mo", "Mo", "Se", "Mo", "Mo", "Mo", "Mo", "Mo", "Mo", "Mo", "Mo", "Mo", "Mo", "Mo", "Mo", "Mo", "Mo", "Mo", "Mo", "Mo", "Mo", "Mo", "Mo", "Mo", "Mo", "Mo", "Mo", "Mo", "Mo", "Mo", "Mo", "Mo", "Mo", "Mo", "Mo", "Mo", "Mo", "Mo", "Mo", "Mo", "Mo", "Mo", "Mo", "Mo", "Mo", "Mo", "Mo", "Mo", "Mo", "Mo", "Mo", "Mo", "Mo", "Mo", "Mo", "Mo", "Mo", "Mo", "Mo", "Mo", "Mo", "Mo", "Mo", "Mo", "Mo", "Mo"], "cell": [[9.4533, 0.0, 0.0], [0.0, 9.964653, 0.0], [0.0, 0.0, 18.447028]], "positions": [[1.529387, 3.235131, 14.529996], [3.199223, 1.237904, 15.444869], [3.185477, 4.250114, 16.451113], [1.602555, 2.241659, 17.462204], [0.036241, 0.256464, 18.442193], [3.158201, 3.242042, 0.971215], [1.600754, 1.263896, 1.99716], [1.498528, 4.250582, 2.922781], [3.51732, 2.204957, 4.095708], [1.970236, 0.28956, 13.336885], [2.410366, 3.239903, 12.142955], [0.742389, 1.245986, 11.22186], [3.907029, 4.256906, 10.212449], [2.337415, 2.251556, 9.212616], [0.75214, 0.271296, 8.230159], [3.935482, 3.249324, 7.225078], [2.357626, 1.270037, 6.235097], [2.444702, 4.260304, 5.305758], [3.10841, 8.215158, 14.527919], [4.777229, 6.221106, 15.447384], [4.767189, 9.227621, 16.451188], [3.186376, 7.222421, 17.458674], [1.602577, 5.242673, 18.441289], [4.757623, 8.21369, 0.980269], [3.191878, 6.240056, 1.995819], [3.100231, 9.231345, 2.918942], [5.118093, 7.179626, 4.115581], [3.546626, 5.274438, 13.335279], [3.980607, 8.222064, 12.137071], [2.3163, 6.229438, 11.220411], [5.478373, 9.239989, 10.211461], [3.904077, 7.233247, 9.207558], [2.33932, 5.251666, 8.235007], [5.486697, 8.233514, 7.22841], [3.910468, 6.245868, 6.227276], [4.005265, 9.236878, 5.306297], [4.682836, 3.236595, 14.522236], [6.353941, 1.238081, 15.44883], [6.340896, 4.248621, 16.454913], [4.751054, 2.239413, 17.428161], [3.174721, 0.254696, 18.41988], [6.305359, 3.262485, 0.92855], [4.735723, 1.260839, 1.915021], [4.639872, 4.285785, 2.893325], [6.322276, 2.027869, 3.937912], [5.122487, 0.286583, 13.335121], [5.560566, 3.242781, 12.142164], [3.892583, 1.246338, 11.221021], [7.056739, 4.259967, 10.219728], [5.482885, 2.251354, 9.219253], [3.902793, 0.265637, 8.243688], [7.101432, 3.265757, 7.274586], [5.535194, 1.307684, 6.254544], [5.660954, 4.210076, 5.282119], [6.262835, 8.214743, 14.527938], [7.928757, 6.218179, 15.463145], [7.92044, 9.228313, 16.460987], [6.344142, 7.221918, 17.459167], [4.752995, 5.250902, 18.419746], [7.912435, 8.213436, 0.995629], [6.353308, 6.224444, 2.00029], [6.238816, 9.160321, 2.894447], [8.277632, 7.186327, 4.106688], [6.699991, 5.275731, 13.338459], [7.131766, 8.223933, 12.140293], [5.467278, 6.230565, 11.218404], [8.629105, 9.238274, 10.21401], [7.053072, 7.23666, 9.211936], [5.485425, 5.253995, 8.229382], [8.632606, 8.226067, 7.230517], [7.047126, 6.247232, 6.228444], [7.155509, 9.231599, 5.300497], [7.835693, 3.235979, 14.531816], [0.048942, 1.235966, 15.456539], [0.03636, 4.246136, 16.466513], [7.916607, 2.237455, 17.458625], [6.342831, 0.260969, 18.425051], [0.005018, 3.232598, 1.015887], [7.865801, 1.288781, 2.003443], [7.710228, 4.14231, 2.989276], [0.451267, 2.220848, 4.154595], [8.27508, 0.287612, 13.338691], [8.71276, 3.241805, 12.148826], [7.042997, 1.248166, 11.224256], [0.757065, 4.259433, 10.222386], [8.641452, 2.253572, 9.237307], [7.058341, 0.276424, 8.239381], [0.780883, 3.248053, 7.247306], [8.677786, 1.276061, 6.274999], [8.767998, 4.285007, 5.314894], [-0.042373, 8.21435, 14.532583], [1.623825, 6.219828, 15.455768], [1.614489, 9.226412, 16.450207], [0.039945, 7.222011, 17.469381], [7.915463, 5.237787, 18.458962], [1.604138, 8.229263, 0.993352], [0.035837, 6.237077, 2.01233], [-0.071979, 9.248777, 2.928047], [1.971153, 7.201489, 4.112951], [0.396562, 5.274419, 13.340244], [0.830078, 8.223472, 12.140459], [8.618404, 6.231662, 11.226282], [2.327027, 9.236172, 10.221397], [0.754458, 7.234718, 9.214304], [8.643386, 5.261913, 8.250002], [2.335825, 8.233509, 7.232669], [0.754834, 6.251526, 6.232774], [0.847611, 9.235634, 5.303633]]}, "relaxed_by_dft_angstrom": {"symbols": ["Mo", "Mo", "Mo", "Mo", "Mo", "Mo", "Mo", "Mo", "Mo", "Mo", "Mo", "Mo", "Mo", "Mo", "Mo", "Mo", "Mo", "Mo", "Mo", "Mo", "Mo", "Mo", "Mo", "Mo", "Mo", "Mo", "Mo", "Mo", "Mo", "Mo", "Mo", "Mo", "Mo", "Mo", "Mo", "Mo", "Mo", "Mo", "Mo", "Mo", "Mo", "Mo", "Mo", "Mo", "Se", "Mo", "Mo", "Mo", "Mo", "Mo", "Mo", "Mo", "Mo", "Mo", "Mo", "Mo", "Mo", "Mo", "Mo", "Mo", "Mo", "Mo", "Mo", "Mo", "Mo", "Mo", "Mo", "Mo", "Mo", "Mo", "Mo", "Mo", "Mo", "Mo", "Mo", "Mo", "Mo", "Mo", "Mo", "Mo", "Mo", "Mo", "Mo", "Mo", "Mo", "Mo", "Mo", "Mo", "Mo", "Mo", "Mo", "Mo", "Mo", "Mo", "Mo", "Mo", "Mo", "Mo", "Mo", "Mo", "Mo", "Mo", "Mo", "Mo", "Mo", "Mo", "Mo", "Mo"], "cell": [[9.4533, 0.0, 0.0], [0.0, 9.964653, 0.0], [0.0, 0.0, 18.447028]], "positions": [[1.525345, 3.235184, 14.526869], [3.199168, 1.23541, 15.445383], [3.181987, 4.249306, 16.446903], [1.600129, 2.244189, 17.455907], [0.033949, 0.253264, 18.436505], [3.151057, 3.248438, 0.965661], [1.610943, 1.2627, 1.990388], [1.503102, 4.250648, 2.919709], [3.474832, 2.210753, 4.079781], [1.968728, 0.291957, 13.336212], [2.414088, 3.239393, 12.147309], [0.742223, 1.242672, 11.21828], [3.908426, 4.25259, 10.21363], [2.339533, 2.254094, 9.216708], [0.748625, 0.272391, 8.232123], [3.945208, 3.238506, 7.213745], [2.352099, 1.275131, 6.239449], [2.45163, 4.267712, 5.310962], [3.101277, 8.216758, 14.526562], [4.779069, 6.219231, 15.450839], [4.763495, 9.224465, 16.449778], [3.183922, 7.224465, 17.458432], [1.600277, 5.240134, 18.441636], [4.761035, 8.217104, 0.987189], [3.202143, 6.24361, 1.992641], [3.114673, 9.235682, 2.929591], [5.111681, 7.194803, 4.11539], [3.547646, 5.277152, 13.333791], [3.982496, 8.223882, 12.140065], [2.316339, 6.226811, 11.21969], [5.484603, 9.239202, 10.213398], [3.90706, 7.228008, 9.212627], [2.342289, 5.252494, 8.236613], [5.486676, 8.233518, 7.22876], [3.905304, 6.244686, 6.233356], [3.987104, 9.238337, 5.31521], [4.680867, 3.239171, 14.519802], [6.354326, 1.23721, 15.449869], [6.33799, 4.246514, 16.455916], [4.748885, 2.241798, 17.427055], [3.174631, 0.257706, 18.416443], [6.29354, 3.257844, 0.941891], [4.739596, 1.262203, 1.910225], [4.638191, 4.286944, 2.89077], [6.282309, 2.047777, 3.918673], [5.122495, 0.289606, 13.334843], [5.565803, 3.244371, 12.144694], [3.891536, 1.245006, 11.221606], [7.058566, 4.257996, 10.219758], [5.485196, 2.251611, 9.221221], [3.903816, 0.264328, 8.25183], [7.118002, 3.263217, 7.261356], [5.532951, 1.296735, 6.259708], [5.663351, 4.20378, 5.277565], [6.256751, 8.214924, 14.524389], [7.929002, 6.216739, 15.464045], [7.914475, 9.225557, 16.458382], [6.342554, 7.223542, 17.45848], [4.752925, 5.257677, 18.420462], [7.913851, 8.21683, 1.002161], [6.365828, 6.225266, 2.00223], [6.249608, 9.162266, 2.900538], [8.290914, 7.196281, 4.12252], [6.700027, 5.277741, 13.339568], [7.137623, 8.223702, 12.145619], [5.466692, 6.230687, 11.217951], [8.631808, 9.238068, 10.214656], [7.055309, 7.2358, 9.215224], [5.48867, 5.252861, 8.230076], [8.630625, 8.225601, 7.227036], [7.035462, 6.243058, 6.225148], [7.145018, 9.229406, 5.30165], [7.829179, 3.235593, 14.528182], [0.050805, 1.233921, 15.456848], [0.033446, 4.241458, 16.463958], [7.913744, 2.236004, 17.455562], [6.347842, 0.257632, 18.424648], [-0.000646, 3.218886, 1.021606], [7.878213, 1.276185, 2.009918], [7.724888, 4.136563, 2.984682], [0.469801, 2.225495, 4.166656], [8.274246, 0.290395, 13.337798], [8.717889, 3.245699, 12.151073], [7.043097, 1.245989, 11.226817], [0.761817, 4.25952, 10.222828], [8.64282, 2.258092, 9.237268], [7.053498, 0.274933, 8.240579], [0.789529, 3.251928, 7.247048], [8.67021, 1.276394, 6.280322], [8.774499, 4.284007, 5.297642], [-0.046234, 8.21164, 14.52959], [1.62465, 6.217426, 15.458167], [1.608453, 9.224883, 16.450848], [0.037992, 7.218307, 17.46745], [7.913242, 5.242351, 18.454154], [1.604623, 8.223991, 0.996183], [0.039567, 6.226331, 2.01173], [-0.047472, 9.248001, 2.927448], [1.968674, 7.197459, 4.110965], [0.39456, 5.279185, 13.340793], [0.833268, 8.225089, 12.143008], [8.618175, 6.22803, 11.221189], [2.331252, 9.234921, 10.22007], [0.757501, 7.237371, 9.213701], [8.645263, 5.264452, 8.247289], [2.336578, 8.233571, 7.231513], [0.743284, 6.253073, 6.238844], [0.838142, 9.239534, 5.301271]]}}, {"cell": "Σ5(310) tilt boundary with one Se", "site": "in place of one Mo, 0.1 Å from site 2, with like sites only 2.54 Å apart, 6 neighbours at 2.53–2.70 Å and the next at 3.02", "energy_from_the_grain_eV": -1.349, "k_mesh": [4, 3, 2], "energy_eV": -536989.2386972473, "stress_GPa": [[3.2759, 0.0598, 0.2745], [0.0598, 2.0493, -0.0031], [0.2745, -0.0031, 0.6037]], "total_site_moment_bohr_magnetons": 0.0, "start_made_by": "relaxation in the learned potential PET-OMat", "start_angstrom": {"symbols": ["Mo", "Mo", "Mo", "Mo", "Mo", "Mo", "Mo", "Mo", "Mo", "Mo", "Mo", "Mo", "Mo", "Mo", "Mo", "Mo", "Mo", "Mo", "Mo", "Mo", "Mo", "Mo", "Mo", "Mo", "Mo", "Mo", "Mo", "Mo", "Mo", "Mo", "Mo", "Mo", "Mo", "Mo", "Mo", "Mo", "Mo", "Mo", "Mo", "Mo", "Mo", "Mo", "Mo", "Mo", "Mo", "Mo", "Mo", "Mo", "Mo", "Mo", "Mo", "Mo", "Mo", "Mo", "Mo", "Mo", "Mo", "Mo", "Mo", "Mo", "Mo", "Se", "Mo", "Mo", "Mo", "Mo", "Mo", "Mo", "Mo", "Mo", "Mo", "Mo", "Mo", "Mo", "Mo", "Mo", "Mo", "Mo", "Mo", "Mo", "Mo", "Mo", "Mo", "Mo", "Mo", "Mo", "Mo", "Mo", "Mo", "Mo", "Mo", "Mo", "Mo", "Mo", "Mo", "Mo", "Mo", "Mo", "Mo", "Mo", "Mo", "Mo", "Mo", "Mo", "Mo", "Mo", "Mo", "Mo"], "cell": [[9.4533, 0.0, 0.0], [0.0, 9.964653, 0.0], [0.0, 0.0, 18.447028]], "positions": [[1.554, 3.23513, 14.530877], [3.224613, 1.242667, 15.454557], [3.222393, 4.258204, 16.460042], [1.652432, 2.249401, 17.457381], [0.077612, 0.267213, 18.430548], [3.218845, 3.249773, 0.985635], [1.654566, 1.277633, 1.988551], [1.560568, 4.252116, 2.910706], [3.549467, 2.197236, 4.104214], [1.96908, 0.285943, 13.335369], [2.383215, 3.233683, 12.137432], [0.711363, 1.236197, 11.219173], [3.86762, 4.246732, 10.211912], [2.283788, 2.236025, 9.210639], [0.702869, 0.256144, 8.232277], [3.862352, 3.236961, 7.232511], [2.267609, 1.260279, 6.22329], [2.382854, 4.238897, 5.307635], [3.133182, 8.222299, 14.53875], [4.799797, 6.226134, 15.454879], [4.793398, 9.232185, 16.462637], [3.225545, 7.229516, 17.464078], [1.652909, 5.263292, 18.429269], [4.820024, 8.244238, 1.031767], [3.237817, 6.259174, 2.000675], [3.061367, 9.237616, 2.953913], [5.134969, 7.206787, 4.135635], [3.544375, 5.269285, 13.33851], [3.960726, 8.216255, 12.140618], [2.288494, 6.221164, 11.220515], [5.44191, 9.229909, 10.211837], [3.86215, 7.219861, 9.210543], [2.286092, 5.236725, 8.240469], [5.44263, 8.225723, 7.22753], [3.864902, 6.245299, 6.21191], [3.901142, 9.22384, 5.342086], [4.705196, 3.237803, 14.532076], [6.37326, 1.239316, 15.465033], [6.37153, 4.256931, 16.461441], [4.795965, 2.25714, 17.459526], [3.235199, 0.263826, 18.446853], [6.373449, 3.248818, 0.991116], [4.828907, 1.256247, 1.98872], [4.69771, 4.247389, 2.914752], [6.692834, 2.262837, 4.121259], [5.120545, 0.287342, 13.337984], [5.534611, 3.234858, 12.137106], [3.862882, 1.238466, 11.22246], [7.018531, 4.247966, 10.212335], [5.436036, 2.238719, 9.208231], [3.858418, 0.260431, 8.241927], [7.013564, 3.23107, 7.23724], [5.419088, 1.265446, 6.222613], [5.532288, 4.253745, 5.30507], [6.280819, 8.221499, 14.535869], [7.948645, 6.225549, 15.450021], [7.952731, 9.233799, 16.451744], [6.374241, 7.231964, 17.472591], [4.802939, 5.257558, 18.442441], [7.945549, 8.231849, 0.990423], [6.392429, 6.218591, 2.025826], [6.323781, 9.260854, 2.847909], [8.324737, 7.134492, 4.143329], [6.694514, 5.268449, 13.335728], [7.11096, 8.21588, 12.138433], [5.439638, 6.221615, 11.219189], [8.591578, 9.22635, 10.206313], [7.012987, 7.224199, 9.20568], [5.438722, 5.24642, 8.23185], [8.573206, 8.219217, 7.215812], [7.011091, 6.244606, 6.226145], [7.039171, 9.244599, 5.255369], [7.852578, 3.237245, 14.530055], [0.071423, 1.243013, 15.447607], [0.07007, 4.256961, 16.459055], [7.958802, 2.257051, 17.452881], [6.383104, 0.280988, 18.404624], [0.076229, 3.236811, 0.985426], [7.967022, 1.280126, 1.981274], [7.878064, 4.24588, 2.907782], [0.393482, 2.206505, 4.116715], [8.269505, 0.285157, 13.334461], [8.684308, 3.230684, 12.136385], [7.013632, 1.237354, 11.2168], [0.716097, 4.244675, 10.211134], [8.585734, 2.235321, 9.20523], [7.009915, 0.253278, 8.221037], [0.711221, 3.228504, 7.233518], [8.559956, 1.242552, 6.211146], [8.681016, 4.24031, 5.314943], [-0.020603, 8.220168, 14.536076], [1.649922, 6.223462, 15.435689], [1.648022, 9.236455, 16.462458], [0.076644, 7.230328, 17.457703], [7.954029, 5.251734, 18.433309], [1.65633, 8.225182, 0.986151], [0.086392, 6.246823, 1.984031], [0.023254, 9.227956, 2.905575], [1.970495, 7.167702, 4.125896], [0.392275, 5.264743, 13.335747], [0.808773, 8.215053, 12.139844], [8.589795, 6.220286, 11.219096], [2.289393, 9.228186, 10.214385], [0.709574, 7.217741, 9.215036], [8.588946, 5.243037, 8.234686], [2.281155, 8.209367, 7.241431], [0.705217, 6.234446, 6.227809], [0.787585, 9.21836, 5.318351]]}, "relaxed_by_dft_angstrom": {"symbols": ["Mo", "Mo", "Mo", "Mo", "Mo", "Mo", "Mo", "Mo", "Mo", "Mo", "Mo", "Mo", "Mo", "Mo", "Mo", "Mo", "Mo", "Mo", "Mo", "Mo", "Mo", "Mo", "Mo", "Mo", "Mo", "Mo", "Mo", "Mo", "Mo", "Mo", "Mo", "Mo", "Mo", "Mo", "Mo", "Mo", "Mo", "Mo", "Mo", "Mo", "Mo", "Mo", "Mo", "Mo", "Mo", "Mo", "Mo", "Mo", "Mo", "Mo", "Mo", "Mo", "Mo", "Mo", "Mo", "Mo", "Mo", "Mo", "Mo", "Mo", "Mo", "Se", "Mo", "Mo", "Mo", "Mo", "Mo", "Mo", "Mo", "Mo", "Mo", "Mo", "Mo", "Mo", "Mo", "Mo", "Mo", "Mo", "Mo", "Mo", "Mo", "Mo", "Mo", "Mo", "Mo", "Mo", "Mo", "Mo", "Mo", "Mo", "Mo", "Mo", "Mo", "Mo", "Mo", "Mo", "Mo", "Mo", "Mo", "Mo", "Mo", "Mo", "Mo", "Mo", "Mo", "Mo", "Mo", "Mo"], "cell": [[9.4533, 0.0, 0.0], [0.0, 9.964653, 0.0], [0.0, 0.0, 18.447028]], "positions": [[1.552631, 3.230966, 14.528197], [3.224161, 1.240037, 15.456377], [3.220233, 4.249583, 16.463844], [1.650388, 2.245214, 17.45806], [0.082323, 0.263663, 18.423789], [3.219672, 3.239251, 0.994023], [1.654859, 1.275792, 1.988621], [1.552507, 4.253191, 2.916821], [3.55681, 2.201733, 4.103945], [1.967564, 0.285882, 13.332549], [2.380462, 3.238421, 12.137829], [0.708234, 1.238973, 11.219835], [3.868102, 4.248664, 10.212117], [2.282213, 2.238526, 9.213687], [0.702036, 0.260824, 8.234058], [3.86315, 3.240338, 7.234843], [2.260145, 1.26718, 6.228932], [2.394669, 4.242924, 5.308904], [3.135149, 8.21798, 14.542463], [4.802843, 6.219209, 15.455496], [4.791273, 9.230641, 16.454907], [3.226044, 7.223764, 17.463302], [1.654528, 5.254195, 18.431997], [4.80052, 8.234058, 1.006968], [3.239408, 6.253239, 2.002087], [3.059717, 9.229541, 2.952263], [5.133831, 7.264948, 4.127438], [3.540236, 5.268654, 13.341546], [3.968002, 8.214851, 12.144164], [2.28644, 6.220974, 11.222155], [5.442494, 9.232447, 10.21316], [3.863533, 7.223327, 9.210072], [2.285121, 5.242954, 8.243201], [5.443053, 8.226943, 7.224595], [3.862752, 6.247793, 6.204195], [3.874835, 9.229782, 5.34499], [4.703427, 3.233313, 14.529917], [6.374084, 1.233627, 15.469127], [6.369649, 4.247989, 16.460175], [4.79461, 2.251777, 17.459982], [3.232563, 0.263635, 18.446775], [6.37091, 3.246945, 0.999386], [4.82636, 1.252604, 2.008993], [4.700855, 4.255051, 2.916635], [6.69121, 2.268033, 4.124937], [5.119036, 0.29056, 13.3378], [5.533453, 3.237469, 12.137517], [3.860024, 1.238928, 11.224803], [7.018602, 4.248971, 10.210341], [5.437203, 2.242809, 9.209735], [3.857383, 0.264438, 8.244977], [7.015378, 3.236197, 7.233997], [5.401191, 1.273006, 6.224342], [5.538252, 4.256421, 5.301842], [6.280642, 8.216959, 14.534752], [7.951002, 6.219809, 15.449107], [7.948699, 9.233774, 16.44705], [6.374293, 7.22015, 17.465631], [4.808043, 5.250781, 18.442282], [7.956845, 8.218498, 0.971661], [6.401971, 6.229535, 2.022718], [6.376159, 9.240898, 2.8221], [8.336996, 7.155326, 4.155148], [6.691626, 5.264346, 13.338003], [7.113207, 8.217382, 12.139881], [5.437153, 6.22142, 11.218227], [8.592251, 9.227585, 10.209238], [7.011853, 7.228758, 9.20506], [5.437112, 5.251204, 8.230561], [8.571617, 8.22564, 7.216943], [7.004677, 6.248776, 6.229031], [7.026245, 9.256371, 5.262496], [7.848324, 3.230433, 14.528544], [0.074289, 1.239002, 15.446794], [0.067888, 4.248272, 16.461403], [7.955938, 2.251586, 17.454907], [6.381541, 0.274566, 18.419701], [0.072721, 3.230909, 0.989139], [7.983087, 1.27231, 1.979305], [7.86702, 4.244846, 2.910526], [0.391833, 2.215427, 4.120824], [8.266006, 0.28668, 13.33607], [8.682797, 3.231177, 12.137647], [7.011056, 1.237262, 11.214959], [0.715817, 4.24784, 10.212051], [8.586343, 2.238339, 9.207027], [7.010654, 0.260164, 8.220028], [0.709613, 3.234839, 7.231547], [8.552757, 1.248779, 6.20566], [8.688281, 4.254681, 5.306666], [-0.02513, 8.213492, 14.534802], [1.653398, 6.219899, 15.436887], [1.646505, 9.233813, 16.457247], [0.080139, 7.221252, 17.449337], [7.955296, 5.245105, 18.433806], [1.656084, 8.220429, 0.981193], [0.092368, 6.236162, 1.987799], [0.045266, 9.20394, 2.900113], [1.97458, 7.16493, 4.131101], [0.388567, 5.263103, 13.334011], [0.811609, 8.218789, 12.142051], [8.587851, 6.219653, 11.217764], [2.291534, 9.227529, 10.218698], [0.710773, 7.222186, 9.215213], [8.585673, 5.245148, 8.234282], [2.279513, 8.213293, 7.239858], [0.704317, 6.241728, 6.232235], [0.784953, 9.225808, 5.320334]]}}, {"cell": "Σ5(310) tilt boundary with one Se", "site": "interstitial, 8 neighbours at 2.42–2.64 Å and the next at 3.33", "energy_from_the_grain_eV": -0.804, "k_mesh": [4, 3, 2], "energy_eV": -541956.149979511, "stress_GPa": [[1.3033, -0.0, 0.6088], [-0.0, 0.1276, -0.0], [0.6088, -0.0, -2.6678]], "total_site_moment_bohr_magnetons": 0.0, "start_made_by": "relaxation in the learned potential PET-OMat", "start_angstrom": {"symbols": ["Mo", "Mo", "Mo", "Mo", "Mo", "Mo", "Mo", "Mo", "Mo", "Mo", "Mo", "Mo", "Mo", "Mo", "Mo", "Mo", "Mo", "Mo", "Mo", "Mo", "Mo", "Mo", "Mo", "Mo", "Mo", "Mo", "Mo", "Mo", "Mo", "Mo", "Mo", "Mo", "Mo", "Mo", "Mo", "Mo", "Mo", "Mo", "Mo", "Mo", "Mo", "Mo", "Mo", "Mo", "Mo", "Mo", "Mo", "Mo", "Mo", "Mo", "Mo", "Mo", "Mo", "Mo", "Mo", "Mo", "Mo", "Mo", "Mo", "Mo", "Mo", "Mo", "Mo", "Mo", "Mo", "Mo", "Mo", "Mo", "Mo", "Mo", "Mo", "Mo", "Mo", "Mo", "Mo", "Mo", "Mo", "Mo", "Mo", "Mo", "Mo", "Mo", "Mo", "Mo", "Mo", "Mo", "Mo", "Mo", "Mo", "Mo", "Mo", "Mo", "Mo", "Mo", "Mo", "Mo", "Mo", "Mo", "Mo", "Mo", "Mo", "Mo", "Mo", "Mo", "Mo", "Mo", "Mo", "Mo", "Se"], "cell": [[9.4533, 0.0, 0.0], [0.0, 9.964653, 0.0], [0.0, 0.0, 18.447028]], "positions": [[1.565502, 3.236967, 14.521629], [3.240031, 1.242028, 15.427245], [3.238356, 4.249645, 16.438548], [1.675555, 2.245847, 17.426777], [0.117137, 0.264298, 18.36937], [3.256223, 3.24425, 0.966159], [1.715169, 1.28901, 1.949526], [1.606808, 4.292806, 2.877754], [3.538268, 2.19414, 4.108469], [1.964991, 0.285238, 13.331177], [2.362722, 3.235875, 12.136819], [0.687994, 1.240926, 11.235967], [3.838179, 4.249645, 10.225417], [2.250689, 2.244682, 9.225389], [0.675526, 0.2622, 8.262394], [3.820312, 3.24425, 7.250779], [2.237414, 1.257838, 6.236291], [2.357983, 4.264085, 5.315477], [3.143422, 8.218601, 14.527099], [4.814714, 6.221139, 15.431613], [4.815894, 9.233288, 16.438602], [3.258006, 7.215125, 17.425196], [1.676367, 5.240996, 18.397288], [4.838415, 8.217312, 0.966337], [3.256407, 6.250175, 1.975327], [3.186675, 9.235883, 2.892029], [5.095278, 7.192447, 4.110262], [3.538268, 5.267732, 13.331983], [3.933115, 8.218601, 12.136866], [2.261821, 6.221139, 11.232351], [5.408647, 9.236413, 10.241485], [3.818531, 7.215125, 9.238769], [2.252098, 5.246892, 8.248901], [5.346579, 8.190653, 7.322552], [3.820128, 6.250175, 6.24161], [3.889862, 9.235883, 5.324909], [4.713814, 3.235875, 14.527147], [6.388542, 1.240926, 15.427998], [6.385372, 4.253444, 16.436607], [4.825848, 2.244682, 17.438577], [3.264852, 0.266809, 18.404731], [6.388878, 3.255702, 0.952374], [4.839121, 1.257838, 1.980646], [4.718554, 4.264085, 2.901461], [6.562828, 2.339732, 4.102978], [5.111545, 0.285238, 13.332789], [5.511035, 3.236967, 12.142336], [3.836504, 1.242028, 11.23672], [6.990802, 4.250775, 10.231429], [5.400981, 2.245847, 9.237188], [3.811684, 0.266809, 8.259235], [6.964065, 3.251596, 7.269726], [5.361367, 1.28901, 6.26741], [5.469728, 4.292806, 5.339184], [6.288504, 8.217408, 14.525916], [7.963299, 6.221845, 15.427212], [7.965162, 9.236562, 16.430875], [6.396984, 7.221993, 17.437185], [4.824438, 5.246892, 18.415065], [7.981952, 8.200096, 0.925818], [6.398518, 6.241367, 1.988142], [6.319471, 9.184024, 2.897163], [8.264918, 7.127297, 4.108469], [6.688316, 5.270289, 13.332214], [7.088898, 8.215074, 12.145434], [5.410981, 6.222518, 11.240049], [8.564673, 9.236562, 10.233091], [6.979207, 7.218286, 9.248865], [5.40017, 5.240996, 8.266677], [8.547882, 8.200096, 7.29112], [6.986655, 6.23282, 6.269297], [6.880044, 9.086066, 5.493536], [7.860428, 3.238044, 14.517021], [0.090021, 1.243134, 15.416387], [0.085732, 4.250775, 16.432537], [7.974592, 2.254905, 17.400782], [6.401011, 0.2622, 18.401571], [0.112469, 3.251596, 0.947212], [7.988123, 1.312884, 1.796869], [7.885945, 4.270879, 2.888397], [0.513708, 2.339732, 4.11396], [8.264918, 0.282872, 13.331983], [8.669409, 3.238044, 12.146944], [6.986514, 1.243134, 11.247577], [0.691162, 4.253444, 10.227358], [8.555245, 2.254905, 9.263184], [6.959399, 0.264298, 8.294595], [0.687656, 3.255702, 7.264564], [8.541713, 1.312884, 6.420068], [8.643892, 4.270879, 5.328541], [-0.012362, 8.215074, 14.518531], [1.665555, 6.222518, 15.423916], [1.667888, 9.236413, 16.422481], [0.09733, 7.218286, 17.415101], [7.971694, 5.237993, 18.404209], [1.729955, 8.190653, 0.894386], [0.08988, 6.23282, 1.94764], [0.196493, 9.086066, 2.723402], [1.981257, 7.192447, 4.106675], [0.38822, 5.270289, 13.331752], [0.788032, 8.217408, 12.13805], [8.566537, 6.221845, 11.236753], [2.260641, 9.233288, 10.225364], [0.679553, 7.221993, 9.226781], [8.558142, 5.237993, 8.259757], [2.23812, 8.217312, 7.250601], [0.678017, 6.241367, 6.228795], [0.757065, 9.184024, 5.319775], [8.264918, 0.488354, 4.108469]]}, "relaxed_by_dft_angstrom": {"symbols": ["Mo", "Mo", "Mo", "Mo", "Mo", "Mo", "Mo", "Mo", "Mo", "Mo", "Mo", "Mo", "Mo", "Mo", "Mo", "Mo", "Mo", "Mo", "Mo", "Mo", "Mo", "Mo", "Mo", "Mo", "Mo", "Mo", "Mo", "Mo", "Mo", "Mo", "Mo", "Mo", "Mo", "Mo", "Mo", "Mo", "Mo", "Mo", "Mo", "Mo", "Mo", "Mo", "Mo", "Mo", "Mo", "Mo", "Mo", "Mo", "Mo", "Mo", "Mo", "Mo", "Mo", "Mo", "Mo", "Mo", "Mo", "Mo", "Mo", "Mo", "Mo", "Mo", "Mo", "Mo", "Mo", "Mo", "Mo", "Mo", "Mo", "Mo", "Mo", "Mo", "Mo", "Mo", "Mo", "Mo", "Mo", "Mo", "Mo", "Mo", "Mo", "Mo", "Mo", "Mo", "Mo", "Mo", "Mo", "Mo", "Mo", "Mo", "Mo", "Mo", "Mo", "Mo", "Mo", "Mo", "Mo", "Mo", "Mo", "Mo", "Mo", "Mo", "Mo", "Mo", "Mo", "Mo", "Mo", "Mo", "Se"], "cell": [[9.4533, 0.0, 0.0], [0.0, 9.964653, 0.0], [0.0, 0.0, 18.447028]], "positions": [[1.557828, 3.242152, 14.515433], [3.238878, 1.244231, 15.426237], [3.232159, 4.249306, 16.435581], [1.665773, 2.241989, 17.418459], [0.110203, 0.258338, 18.366337], [3.245133, 3.248481, 0.966132], [1.707657, 1.282864, 1.934103], [1.604746, 4.292537, 2.867682], [3.538268, 2.165398, 4.108469], [1.965702, 0.29427, 13.332465], [2.369769, 3.239303, 12.140665], [0.68888, 1.241184, 11.241716], [3.844377, 4.249306, 10.228384], [2.257711, 2.245935, 9.233554], [0.681314, 0.264926, 8.275701], [3.831403, 3.248481, 7.250806], [2.240635, 1.262076, 6.254658], [2.362295, 4.265722, 5.308437], [3.132016, 8.223993, 14.521758], [4.813713, 6.221624, 15.429153], [4.805104, 9.232765, 16.429433], [3.250133, 7.217199, 17.420813], [1.670305, 5.24124, 18.391147], [4.830231, 8.220966, 0.968609], [3.253158, 6.25009, 1.972456], [3.177292, 9.230648, 2.8927], [5.09704, 7.197469, 4.100878], [3.538268, 5.274495, 13.331983], [3.94452, 8.223993, 12.142208], [2.262823, 6.221624, 11.234813], [5.41715, 9.233906, 10.245877], [3.826402, 7.217199, 9.243153], [2.259492, 5.246875, 8.253016], [5.359821, 8.183129, 7.315825], [3.823377, 6.25009, 6.244481], [3.899243, 9.230648, 5.324238], [4.706767, 3.239303, 14.5233], [6.387656, 1.241184, 15.42225], [6.37738, 4.252056, 16.430761], [4.818824, 2.245935, 17.430411], [3.257734, 0.265196, 18.397711], [6.379017, 3.257675, 0.952206], [4.835901, 1.262076, 1.96228], [4.714241, 4.265722, 2.9085], [6.511067, 2.321983, 4.053973], [5.110834, 0.29427, 13.3315], [5.518708, 3.242152, 12.148533], [3.837658, 1.244231, 11.237729], [6.998156, 4.248273, 10.23214], [5.410763, 2.241989, 9.245506], [3.818802, 0.265196, 8.266254], [6.975574, 3.246181, 7.258224], [5.368879, 1.282864, 6.282835], [5.47179, 4.292537, 5.349256], [6.282506, 8.217116, 14.521412], [7.964132, 6.222575, 15.426718], [7.958165, 9.236917, 16.423556], [6.39122, 7.218136, 17.43254], [4.817044, 5.246875, 18.41095], [7.973613, 8.203328, 0.9213], [6.393255, 6.240034, 1.985315], [6.331762, 9.182682, 2.881727], [8.264918, 7.165356, 4.108469], [6.690525, 5.276101, 13.330064], [7.094161, 8.21381, 12.146354], [5.41142, 6.222462, 11.242219], [8.57167, 9.236917, 10.240409], [6.985624, 7.213846, 9.246443], [5.406231, 5.24124, 8.272819], [8.556223, 8.203328, 7.295637], [6.994431, 6.225903, 6.269836], [6.87394, 9.077649, 5.486082], [7.852985, 3.240383, 14.514068], [0.089421, 1.243524, 15.410169], [0.07838, 4.248273, 16.431826], [7.966663, 2.251986, 17.397796], [6.395222, 0.264926, 18.388265], [0.100961, 3.246181, 0.958714], [7.982164, 1.314558, 1.793131], [7.882443, 4.266336, 2.88575], [0.565468, 2.321983, 4.162964], [8.264918, 0.280808, 13.331983], [8.676851, 3.240383, 12.149898], [6.987115, 1.243524, 11.253797], [0.699156, 4.252056, 10.233205], [8.563173, 2.251986, 9.266169], [6.966333, 0.258338, 8.297628], [0.697519, 3.257675, 7.264732], [8.547672, 1.314558, 6.423807], [8.647393, 4.266336, 5.331187], [-0.017626, 8.21381, 14.517611], [1.665116, 6.222462, 15.421746], [1.659385, 9.233906, 16.418089], [0.090911, 7.213846, 17.417522], [7.964142, 5.236277, 18.398873], [1.716715, 8.183129, 0.901113], [0.082105, 6.225903, 1.947102], [0.202596, 9.077649, 2.730855], [1.979496, 7.197469, 4.11606], [0.386011, 5.276101, 13.333902], [0.79403, 8.217116, 12.142554], [8.565704, 6.222575, 11.237248], [2.271432, 9.232765, 10.234532], [0.685316, 7.218136, 9.231426], [8.565693, 5.236277, 8.265093], [2.246305, 8.220966, 7.248328], [0.683281, 6.240034, 6.231623], [0.744774, 9.182682, 5.33521], [8.264918, 0.535656, 4.108469]]}}, {"cell": "clean Σ5(210) tilt boundary", "k_mesh": [4, 5, 2], "energy_eV": -417259.3642981963, "stress_GPa": [[2.1112, -0.0, -0.0], [-0.0, 2.8849, 0.6803], [-0.0, 0.6803, 0.0646]], "total_site_moment_bohr_magnetons": 0.0, "start_made_by": "relaxation in the learned potential PET-OMat", "start_angstrom": {"symbols": ["Mo", "Mo", "Mo", "Mo", "Mo", "Mo", "Mo", "Mo", "Mo", "Mo", "Mo", "Mo", "Mo", "Mo", "Mo", "Mo", "Mo", "Mo", "Mo", "Mo", "Mo", "Mo", "Mo", "Mo", "Mo", "Mo", "Mo", "Mo", "Mo", "Mo", "Mo", "Mo", "Mo", "Mo", "Mo", "Mo", "Mo", "Mo", "Mo", "Mo", "Mo", "Mo", "Mo", "Mo", "Mo", "Mo", "Mo", "Mo", "Mo", "Mo", "Mo", "Mo", "Mo", "Mo", "Mo", "Mo", "Mo", "Mo", "Mo", "Mo", "Mo", "Mo", "Mo", "Mo", "Mo", "Mo", "Mo", "Mo", "Mo", "Mo", "Mo", "Mo", "Mo", "Mo", "Mo", "Mo", "Mo", "Mo", "Mo", "Mo", "Mo", "Mo", "Mo", "Mo"], "cell": [[9.4533, 0.0, 0.0], [0.0, 7.046074, -0.0], [0.0, -3.053299, 20.233088]], "positions": [[2.997783, 3.640136, 15.778866], [1.420515, 1.489416, 16.31053], [2.972782, -0.55738, 17.06934], [1.408091, 4.330616, 17.81642], [2.986838, 2.212335, 18.487894], [1.411616, 0.116367, 19.184777], [2.984653, -1.9943, 19.892651], [1.409103, 5.977842, 0.371061], [2.987166, 3.867176, 1.078935], [1.411288, 1.771207, 1.775817], [2.983641, -0.347074, 2.447291], [1.397232, 4.540922, 3.194372], [2.996065, 2.494126, 3.953182], [1.422233, 0.343406, 4.484846], [1.345103, -1.209489, 15.034734], [1.476311, 3.193314, 13.77445], [9.368434, 0.974636, 13.608447], [1.586668, -1.137845, 12.573951], [9.403434, 3.758377, 11.776877], [1.529087, 1.619054, 11.233586], [9.423526, -0.430827, 10.546249], [1.545776, 4.414369, 9.717463], [9.406837, 2.364488, 9.030125], [1.525684, 0.225165, 8.486834], [0.011118, 5.121387, 7.689761], [1.490684, 3.008906, 6.655264], [9.354061, 0.790228, 6.489261], [2.920653, 5.193031, 5.228978], [6.148883, 3.640136, 15.778866], [4.571615, 1.489416, 16.31053], [6.123882, -0.55738, 17.06934], [4.559191, 4.330616, 17.81642], [6.137938, 2.212335, 18.487894], [4.562716, 0.116367, 19.184777], [6.135753, -1.9943, 19.892651], [4.560203, 5.977842, 0.371061], [6.138266, 3.867176, 1.078935], [4.562388, 1.771207, 1.775817], [6.134741, -0.347074, 2.447291], [4.548332, 4.540922, 3.194372], [6.147165, 2.494126, 3.953182], [4.573333, 0.343406, 4.484846], [4.496203, -1.209489, 15.034734], [4.627411, 3.193314, 13.77445], [3.066234, 0.974636, 13.608447], [4.737768, -1.137845, 12.573951], [3.101234, 3.758377, 11.776877], [4.680187, 1.619054, 11.233586], [3.121326, -0.430827, 10.546249], [4.696876, 4.414369, 9.717463], [3.104637, 2.364488, 9.030125], [4.676784, 0.225165, 8.486834], [3.162218, 5.121387, 7.689761], [4.641784, 3.008906, 6.655264], [3.051861, 0.790228, 6.489261], [6.071753, 5.193031, 5.228978], [9.299983, 3.640136, 15.778866], [7.722715, 1.489416, 16.31053], [9.274982, -0.55738, 17.06934], [7.710291, 4.330616, 17.81642], [9.289038, 2.212335, 18.487894], [7.713816, 0.116367, 19.184777], [9.286853, -1.9943, 19.892651], [7.711303, 5.977842, 0.371061], [9.289366, 3.867176, 1.078935], [7.713488, 1.771207, 1.775817], [9.285841, -0.347074, 2.447291], [7.699432, 4.540922, 3.194372], [9.298265, 2.494126, 3.953182], [7.724433, 0.343406, 4.484846], [7.647303, -1.209489, 15.034734], [7.778511, 3.193314, 13.77445], [6.217334, 0.974636, 13.608447], [7.888868, -1.137845, 12.573951], [6.252334, 3.758377, 11.776877], [7.831287, 1.619054, 11.233586], [6.272426, -0.430827, 10.546249], [7.847976, 4.414369, 9.717463], [6.255737, 2.364488, 9.030125], [7.827884, 0.225165, 8.486834], [6.313318, 5.121387, 7.689761], [7.792884, 3.008906, 6.655264], [6.202961, 0.790228, 6.489261], [9.222853, 5.193031, 5.228978]]}, "relaxed_by_dft_angstrom": {"symbols": ["Mo", "Mo", "Mo", "Mo", "Mo", "Mo", "Mo", "Mo", "Mo", "Mo", "Mo", "Mo", "Mo", "Mo", "Mo", "Mo", "Mo", "Mo", "Mo", "Mo", "Mo", "Mo", "Mo", "Mo", "Mo", "Mo", "Mo", "Mo", "Mo", "Mo", "Mo", "Mo", "Mo", "Mo", "Mo", "Mo", "Mo", "Mo", "Mo", "Mo", "Mo", "Mo", "Mo", "Mo", "Mo", "Mo", "Mo", "Mo", "Mo", "Mo", "Mo", "Mo", "Mo", "Mo", "Mo", "Mo", "Mo", "Mo", "Mo", "Mo", "Mo", "Mo", "Mo", "Mo", "Mo", "Mo", "Mo", "Mo", "Mo", "Mo", "Mo", "Mo", "Mo", "Mo", "Mo", "Mo", "Mo", "Mo", "Mo", "Mo", "Mo", "Mo", "Mo", "Mo"], "cell": [[9.4533, 0.0, 0.0], [0.0, 7.046074, 0.0], [0.0, -3.053299, 20.233088]], "positions": [[2.954539, 3.603822, 15.80185], [1.395892, 1.450351, 16.31299], [2.915157, -0.58458, 17.067866], [1.364966, 4.325785, 17.814678], [2.950247, 2.198098, 18.488725], [1.375812, 0.106427, 19.184645], [2.944017, -1.994581, 19.902513], [1.368467, 5.978123, 0.361198], [2.951362, 3.877115, 1.079066], [1.374697, 1.785444, 1.774987], [2.940516, -0.342243, 2.449033], [1.339607, 4.568123, 3.195846], [2.971442, 2.533191, 3.950722], [1.378989, 0.37972, 4.461862], [1.226199, -1.214053, 15.004457], [1.498674, 3.257589, 13.785637], [9.393061, 1.011698, 13.588055], [1.709827, -1.13447, 12.574357], [9.481789, 3.753177, 11.771745], [1.596245, 1.622353, 11.228971], [9.508416, -0.436899, 10.548384], [1.630666, 4.420441, 9.715327], [9.473995, 2.361189, 9.034741], [1.604039, 0.230365, 8.491966], [0.134277, 5.118012, 7.689355], [1.515311, 2.971844, 6.675657], [9.376424, 0.725953, 6.478075], [2.801749, 5.197595, 5.259254], [6.105639, 3.603822, 15.80185], [4.546992, 1.450351, 16.31299], [6.066257, -0.58458, 17.067866], [4.516066, 4.325785, 17.814678], [6.101347, 2.198098, 18.488725], [4.526912, 0.106427, 19.184645], [6.095117, -1.994581, 19.902513], [4.519567, 5.978123, 0.361198], [6.102462, 3.877115, 1.079066], [4.525797, 1.785444, 1.774987], [6.091616, -0.342243, 2.449033], [4.490707, 4.568123, 3.195846], [6.122542, 2.533191, 3.950722], [4.530089, 0.37972, 4.461862], [4.377299, -1.214053, 15.004457], [4.649774, 3.257589, 13.785637], [3.090861, 1.011698, 13.588055], [4.860927, -1.13447, 12.574357], [3.179589, 3.753177, 11.771745], [4.747345, 1.622353, 11.228971], [3.206216, -0.436899, 10.548384], [4.781766, 4.420441, 9.715327], [3.171795, 2.361189, 9.034741], [4.755139, 0.230365, 8.491966], [3.285377, 5.118012, 7.689355], [4.666411, 2.971844, 6.675657], [3.074224, 0.725953, 6.478075], [5.952849, 5.197595, 5.259254], [9.256739, 3.603822, 15.80185], [7.698092, 1.450351, 16.31299], [9.217357, -0.58458, 17.067866], [7.667166, 4.325785, 17.814678], [9.252447, 2.198098, 18.488725], [7.678012, 0.106427, 19.184645], [9.246217, -1.994581, 19.902513], [7.670667, 5.978123, 0.361198], [9.253562, 3.877115, 1.079066], [7.676897, 1.785444, 1.774987], [9.242716, -0.342243, 2.449033], [7.641807, 4.568123, 3.195846], [9.273642, 2.533191, 3.950722], [7.681189, 0.37972, 4.461862], [7.528399, -1.214053, 15.004457], [7.800874, 3.257589, 13.785637], [6.241961, 1.011698, 13.588055], [8.012027, -1.13447, 12.574357], [6.330689, 3.753177, 11.771745], [7.898445, 1.622353, 11.228971], [6.357316, -0.436899, 10.548384], [7.932866, 4.420441, 9.715327], [6.322895, 2.361189, 9.034741], [7.906239, 0.230365, 8.491966], [6.436477, 5.118012, 7.689355], [7.817511, 2.971844, 6.675657], [6.225324, 0.725953, 6.478075], [9.103949, 5.197595, 5.259254]]}}, {"cell": "Σ5(210) tilt boundary with one Se", "site": "interstitial, 10 neighbours at 2.47–3.08 Å and the next at 3.97", "energy_from_the_grain_eV": -1.948, "k_mesh": [4, 5, 2], "energy_eV": -422737.91957231256, "stress_GPa": [[-0.6686, -0.0681, 1.0048], [-0.0681, 0.831, 0.4952], [1.0048, 0.4952, -3.6026]], "total_site_moment_bohr_magnetons": 0.0, "start_made_by": "relaxation in the learned potential PET-OMat", "start_angstrom": {"symbols": ["Mo", "Mo", "Mo", "Mo", "Mo", "Mo", "Mo", "Mo", "Mo", "Mo", "Mo", "Mo", "Mo", "Mo", "Mo", "Mo", "Mo", "Mo", "Mo", "Mo", "Mo", "Mo", "Mo", "Mo", "Mo", "Mo", "Mo", "Mo", "Mo", "Mo", "Mo", "Mo", "Mo", "Mo", "Mo", "Mo", "Mo", "Mo", "Mo", "Mo", "Mo", "Mo", "Mo", "Mo", "Mo", "Mo", "Mo", "Mo", "Mo", "Mo", "Mo", "Mo", "Mo", "Mo", "Mo", "Mo", "Mo", "Mo", "Mo", "Mo", "Mo", "Mo", "Mo", "Mo", "Mo", "Mo", "Mo", "Mo", "Mo", "Mo", "Mo", "Mo", "Mo", "Mo", "Mo", "Mo", "Mo", "Mo", "Mo", "Mo", "Mo", "Mo", "Mo", "Mo", "Se"], "cell": [[9.4533, 0.0, 0.0], [0.0, 7.046074, 0.0], [0.0, -3.053299, 20.233088]], "positions": [[2.982801, 3.694944, 15.781253], [1.422251, 1.525076, 16.327368], [2.965432, -0.502838, 17.040604], [1.406784, 4.410855, 17.789182], [2.989934, 2.290505, 18.460553], [1.412184, 0.189248, 19.14759], [2.987451, -1.903762, 19.864102], [1.407252, 6.082202, 0.291455], [2.993611, 3.955309, 0.992806], [1.413744, 1.881435, 1.727926], [2.987225, -0.241817, 2.384246], [1.422313, 4.685221, 2.992952], [3.006727, 2.652915, 3.945729], [1.441964, 0.507149, 4.397784], [1.306991, -1.186321, 15.000431], [1.474303, 3.180874, 13.816651], [9.361742, 0.915795, 13.549004], [1.615646, -1.240958, 12.569547], [9.427677, 3.652776, 11.827165], [1.534458, 1.512166, 11.282646], [9.437976, -0.525906, 10.607277], [1.561786, 4.30527, 9.79079], [9.398251, 2.264211, 9.085952], [1.54833, 0.129167, 8.520218], [0.045706, 5.024408, 7.888928], [1.495551, 2.888423, 6.815676], [9.370325, 0.765675, 6.492645], [2.909148, 5.145634, 5.230183], [6.134366, 3.68946, 15.787084], [4.578485, 1.529894, 16.331427], [6.119867, -0.504025, 17.052383], [4.560037, 4.41344, 17.780504], [6.144878, 2.285607, 18.475376], [4.573088, 0.190509, 19.143801], [6.139936, -1.906547, 19.880734], [4.568167, 6.085243, 0.293905], [6.164138, 3.958364, 1.043332], [4.572423, 1.882526, 1.727703], [6.132215, -0.269912, 2.417681], [4.525216, 4.686028, 2.997031], [6.161779, 2.639944, 3.936405], [4.536491, 0.50826, 4.396731], [4.480042, -1.176997, 14.974869], [4.627509, 3.192072, 13.815766], [3.048508, 0.944467, 13.985078], [4.733826, -1.244035, 12.551296], [3.113667, 3.624881, 11.819685], [4.680373, 1.506789, 11.300251], [3.127238, -0.542518, 10.567702], [4.688373, 4.300518, 9.792648], [3.107532, 2.238918, 9.076076], [4.685113, 0.130396, 8.522721], [3.166427, 5.030713, 7.723247], [4.622, 2.888079, 6.822012], [3.060333, 0.554332, 6.473999], [5.438794, 5.136927, 5.304431], [9.28448, 3.682298, 15.79753], [7.730327, 1.524848, 16.330743], [9.267597, -0.505374, 17.061406], [7.708227, 4.403572, 17.807258], [9.288959, 2.282289, 18.477892], [7.717467, 0.191168, 19.164271], [9.286337, -1.906021, 19.880738], [7.714476, 6.068339, 0.349091], [9.272848, 3.956833, 1.046009], [7.718554, 1.88607, 1.746097], [9.294484, -0.269193, 2.416815], [7.699046, 4.66927, 3.254931], [9.304423, 2.637967, 3.937779], [7.716159, 0.483337, 4.331048], [7.629076, -1.185159, 15.017585], [7.793314, 3.189309, 13.824252], [6.215398, 0.951252, 13.97488], [7.899512, -1.238099, 12.588025], [6.268731, 3.634341, 11.833228], [7.830521, 1.516051, 11.297732], [6.271118, -0.523411, 10.611249], [7.851489, 4.315744, 9.838103], [6.268377, 2.261182, 9.091295], [7.844107, 0.16932, 8.584799], [6.277629, 5.024916, 7.898047], [7.783959, 2.987421, 6.345947], [6.200499, 0.767104, 6.492436], [9.833418, 5.133855, 5.292932], [7.75914, -1.252433, 6.170106]]}, "relaxed_by_dft_angstrom": {"symbols": ["Mo", "Mo", "Mo", "Mo", "Mo", "Mo", "Mo", "Mo", "Mo", "Mo", "Mo", "Mo", "Mo", "Mo", "Mo", "Mo", "Mo", "Mo", "Mo", "Mo", "Mo", "Mo", "Mo", "Mo", "Mo", "Mo", "Mo", "Mo", "Mo", "Mo", "Mo", "Mo", "Mo", "Mo", "Mo", "Mo", "Mo", "Mo", "Mo", "Mo", "Mo", "Mo", "Mo", "Mo", "Mo", "Mo", "Mo", "Mo", "Mo", "Mo", "Mo", "Mo", "Mo", "Mo", "Mo", "Mo", "Mo", "Mo", "Mo", "Mo", "Mo", "Mo", "Mo", "Mo", "Mo", "Mo", "Mo", "Mo", "Mo", "Mo", "Mo", "Mo", "Mo", "Mo", "Mo", "Mo", "Mo", "Mo", "Mo", "Mo", "Mo", "Mo", "Mo", "Mo", "Se"], "cell": [[9.4533, 0.0, 0.0], [0.0, 7.046074, 0.0], [0.0, -3.053299, 20.233088]], "positions": [[2.949828, 3.733118, 15.760663], [1.390864, 1.567801, 16.324262], [2.942955, -0.476179, 17.036791], [1.384876, 4.42416, 17.783235], [2.971836, 2.311303, 18.454336], [1.399311, 0.206089, 19.148774], [2.9848, -1.892501, 19.854819], [1.407672, 6.094438, 0.294993], [2.99797, 3.963878, 0.987545], [1.422031, 1.880049, 1.733116], [3.01402, -0.234047, 2.378236], [1.463349, 4.666928, 2.978741], [3.015038, 2.632394, 3.93748], [1.481642, 0.474726, 4.416591], [1.253287, -1.167421, 15.014956], [1.442071, 3.170031, 13.79676], [9.343566, 0.884281, 13.564033], [1.68298, -1.261831, 12.598632], [9.420608, 3.637252, 11.817109], [1.525748, 1.475786, 11.285105], [9.451301, -0.544544, 10.60939], [1.539942, 4.287813, 9.795071], [9.403954, 2.244522, 9.096675], [1.515176, 0.096369, 8.508238], [-0.036286, 5.013891, 7.89042], [1.505324, 2.904461, 6.830871], [9.38006, 0.813328, 6.497916], [3.041471, 5.194245, 5.20374], [6.107156, 3.733071, 15.77037], [4.545133, 1.574245, 16.329261], [6.093097, -0.475662, 17.050448], [4.537025, 4.425954, 17.778349], [6.12556, 2.310099, 18.472874], [4.562892, 0.206831, 19.145358], [6.135993, -1.895845, 19.876338], [4.566438, 6.095883, 0.300051], [6.167622, 3.964652, 1.043463], [4.578897, 1.883146, 1.731367], [6.155817, -0.266958, 2.421035], [4.570002, 4.663237, 2.99804], [6.16841, 2.614256, 3.929817], [4.584668, 0.490452, 4.413403], [4.423003, -1.16267, 14.999541], [4.609751, 3.178611, 13.805027], [3.017803, 0.945246, 13.991304], [4.800857, -1.260874, 12.582833], [3.115314, 3.594743, 11.812165], [4.673109, 1.467694, 11.295003], [3.133214, -0.563899, 10.580342], [4.673077, 4.279253, 9.801116], [3.100183, 2.216932, 9.091841], [4.662593, 0.100039, 8.513749], [3.102471, 5.031264, 7.729072], [4.644964, 2.908818, 6.833455], [3.067931, 0.649468, 6.485764], [5.556228, 5.140782, 5.264741], [9.249058, 3.712849, 15.777154], [7.689822, 1.561901, 16.337231], [9.243604, -0.48175, 17.048481], [7.688503, 4.415413, 17.807397], [9.271959, 2.301375, 18.471887], [7.707033, 0.206595, 19.170239], [9.286269, -1.896686, 19.874874], [7.717064, 6.07661, 0.359651], [9.27448, 3.961239, 1.045653], [7.725727, 1.890153, 1.750144], [9.321377, -0.267049, 2.422334], [7.744608, 4.640001, 3.277887], [9.333246, 2.601436, 3.930531], [7.74984, 0.470543, 4.352795], [7.57874, -1.170361, 15.040287], [7.76162, 3.14247, 13.813553], [6.191983, 0.940258, 14.007499], [7.949843, -1.266715, 12.58522], [6.267985, 3.60587, 11.82769], [7.82703, 1.485168, 11.290013], [6.283937, -0.544484, 10.613529], [7.836621, 4.289486, 9.814408], [6.252332, 2.244381, 9.099476], [7.815667, 0.148981, 8.556285], [6.212752, 5.017378, 7.899804], [7.7923, 3.002345, 6.360865], [6.211697, 0.824845, 6.501045], [9.995405, 5.089771, 5.257046], [7.792951, -1.263343, 6.139166]]}}, {"cell": "Σ5(210) tilt boundary with one Se", "site": "in place of one Mo, 0.3 Å from site 3, 6 neighbours at 2.57–2.76 Å and the next at 3.09", "energy_from_the_grain_eV": -1.926, "k_mesh": [4, 5, 2], "energy_eV": -417770.4743459117, "stress_GPa": [[1.5701, 0.0008, 0.6267], [0.0008, 2.6043, 1.0227], [0.6267, 1.0227, -0.3116]], "total_site_moment_bohr_magnetons": 0.0, "start_made_by": "relaxation in the learned potential PET-OMat", "start_angstrom": {"symbols": ["Mo", "Mo", "Mo", "Mo", "Mo", "Mo", "Mo", "Mo", "Mo", "Mo", "Mo", "Mo", "Mo", "Mo", "Mo", "Mo", "Mo", "Mo", "Mo", "Mo", "Mo", "Mo", "Mo", "Mo", "Mo", "Mo", "Mo", "Mo", "Mo", "Mo", "Mo", "Mo", "Mo", "Mo", "Mo", "Mo", "Mo", "Mo", "Mo", "Mo", "Mo", "Mo", "Mo", "Mo", "Mo", "Mo", "Mo", "Mo", "Mo", "Mo", "Mo", "Mo", "Mo", "Mo", "Mo", "Se", "Mo", "Mo", "Mo", "Mo", "Mo", "Mo", "Mo", "Mo", "Mo", "Mo", "Mo", "Mo", "Mo", "Mo", "Mo", "Mo", "Mo", "Mo", "Mo", "Mo", "Mo", "Mo", "Mo", "Mo", "Mo", "Mo", "Mo", "Mo"], "cell": [[9.4533, 0.0, 0.0], [0.0, 7.046074, 0.0], [0.0, -3.053299, 20.233088]], "positions": [[2.979802, 3.638463, 15.796726], [1.421469, 1.485893, 16.318617], [2.959737, -0.540476, 17.063343], [1.401455, 4.371928, 17.808188], [2.986995, 2.24792, 18.490074], [1.412179, 0.15813, 19.169721], [2.983619, -1.934309, 19.899129], [1.40767, 6.04875, 0.339514], [2.990061, 3.934637, 1.069792], [1.413192, 1.863325, 1.764851], [2.985299, -0.28039, 2.436071], [1.393389, 4.65754, 3.099888], [3.018178, 2.605701, 3.979158], [1.411537, 0.49005, 4.42955], [1.304986, -1.209968, 15.011221], [1.485521, 3.220896, 13.790335], [9.367557, 0.969632, 13.604332], [1.617153, -1.19246, 12.573593], [9.434988, 3.688675, 11.781926], [1.541679, 1.558176, 11.239521], [9.442614, -0.505089, 10.553432], [1.562244, 4.346131, 9.724531], [9.417103, 2.278242, 9.046165], [1.55093, 0.145773, 8.489177], [0.007254, 5.030419, 7.695704], [1.487357, 2.902252, 6.755105], [9.352604, 0.641492, 6.47822], [2.662335, 5.188658, 5.269729], [6.129723, 3.636913, 15.796667], [4.574036, 1.484898, 16.323276], [6.109776, -0.541344, 17.068685], [4.553939, 4.369173, 17.816223], [6.1367, 2.24919, 18.495982], [4.566171, 0.159208, 19.187847], [6.132834, -1.93486, 19.913496], [4.554855, 6.036235, 0.364339], [6.13857, 3.948783, 1.092112], [4.559436, 1.874922, 1.788827], [6.133483, -0.252218, 2.412267], [4.562073, 4.657747, 3.252294], [6.155147, 2.54813, 3.9511], [4.558935, 0.400107, 4.430716], [4.457813, -1.208119, 15.014257], [4.632796, 3.222253, 13.795047], [3.065209, 0.969571, 13.604932], [4.765967, -1.192896, 12.574957], [3.126109, 3.689263, 11.78254], [4.693486, 1.560962, 11.242015], [3.139717, -0.503854, 10.555003], [4.719801, 4.355715, 9.729198], [3.119717, 2.279672, 9.046848], [4.701988, 0.160154, 8.500177], [3.198478, 5.033591, 7.703624], [4.623832, 2.871347, 6.731228], [3.078037, 0.649149, 6.477826], [6.062609, 5.277921, 5.265004], [9.27994, 3.638875, 15.79622], [7.722186, 1.48522, 16.322705], [9.259616, -0.540204, 17.062031], [7.7021, 4.36963, 17.815392], [9.286721, 2.247926, 18.489776], [7.710802, 0.159306, 19.186433], [9.28238, -1.933595, 19.897882], [7.712772, 6.036797, 0.361976], [9.288877, 3.934986, 1.069784], [7.719329, 1.874656, 1.785602], [9.282584, -0.27873, 2.432821], [7.67345, 4.658085, 3.240211], [9.292982, 2.60187, 3.979225], [7.720265, 0.40919, 4.428788], [7.602279, -1.207758, 15.01308], [7.790102, 3.222254, 13.79445], [6.216181, 0.978607, 13.630618], [7.924246, -1.192629, 12.573916], [6.280952, 3.688277, 11.785624], [7.844111, 1.560465, 11.241219], [6.291221, -0.505352, 10.565265], [7.857126, 4.35457, 9.727878], [6.268339, 2.282023, 9.046108], [7.853101, 0.156701, 8.499378], [6.323959, 5.061544, 7.756145], [7.81022, 2.865596, 6.736786], [6.213975, 0.644317, 6.469483], [9.421253, 5.19021, 5.254871]]}, "relaxed_by_dft_angstrom": {"symbols": ["Mo", "Mo", "Mo", "Mo", "Mo", "Mo", "Mo", "Mo", "Mo", "Mo", "Mo", "Mo", "Mo", "Mo", "Mo", "Mo", "Mo", "Mo", "Mo", "Mo", "Mo", "Mo", "Mo", "Mo", "Mo", "Mo", "Mo", "Mo", "Mo", "Mo", "Mo", "Mo", "Mo", "Mo", "Mo", "Mo", "Mo", "Mo", "Mo", "Mo", "Mo", "Mo", "Mo", "Mo", "Mo", "Mo", "Mo", "Mo", "Mo", "Mo", "Mo", "Mo", "Mo", "Mo", "Mo", "Se", "Mo", "Mo", "Mo", "Mo", "Mo", "Mo", "Mo", "Mo", "Mo", "Mo", "Mo", "Mo", "Mo", "Mo", "Mo", "Mo", "Mo", "Mo", "Mo", "Mo", "Mo", "Mo", "Mo", "Mo", "Mo", "Mo", "Mo", "Mo"], "cell": [[9.4533, 0.0, 0.0], [0.0, 7.046074, 0.0], [0.0, -3.053299, 20.233088]], "positions": [[2.940477, 3.680258, 15.780036], [1.377291, 1.523862, 16.318735], [2.914601, -0.5048, 17.051534], [1.35905, 4.397355, 17.796625], [2.950752, 2.275717, 18.484435], [1.381411, 0.184767, 19.165585], [2.952643, -1.913237, 19.887918], [1.379855, 6.073014, 0.334503], [2.963191, 3.95075, 1.069598], [1.394511, 1.876265, 1.754596], [2.967138, -0.270604, 2.434326], [1.389313, 4.66206, 3.106847], [3.010493, 2.623966, 3.984398], [1.410226, 0.492558, 4.414624], [1.231113, -1.188915, 15.011534], [1.47195, 3.188576, 13.781382], [9.383443, 0.959678, 13.691136], [1.728569, -1.23931, 12.598826], [9.472271, 3.637279, 11.770293], [1.579185, 1.495492, 11.252563], [9.505413, -0.549913, 10.563936], [1.604979, 4.305151, 9.753683], [9.460741, 2.229617, 9.045075], [1.583047, 0.104705, 8.489935], [0.072836, 4.998534, 7.702569], [1.525096, 2.901961, 6.775372], [9.379543, 0.618507, 6.476488], [2.608579, 5.239723, 5.318347], [6.089133, 3.677985, 15.779493], [4.528977, 1.522101, 16.324006], [6.064575, -0.507022, 17.051945], [4.509408, 4.392636, 17.805572], [6.097844, 2.279564, 18.485975], [4.532635, 0.18165, 19.185219], [6.103458, -1.911348, 19.897814], [4.524031, 6.061525, 0.361006], [6.109659, 3.963264, 1.078543], [4.539923, 1.893684, 1.792588], [6.124413, -0.245073, 2.406918], [4.538721, 4.66182, 3.254365], [6.144591, 2.561302, 3.93034], [4.560883, 0.401116, 4.43912], [4.378354, -1.185575, 15.012116], [4.621992, 3.193461, 13.78827], [3.079639, 0.955046, 13.688184], [4.883357, -1.238058, 12.597777], [3.17157, 3.638249, 11.775663], [4.735106, 1.500694, 11.251281], [3.198414, -0.54183, 10.577126], [4.769597, 4.314917, 9.727736], [3.164542, 2.238444, 9.062271], [4.724378, 0.104599, 8.493901], [3.172029, 5.007731, 7.761551], [4.6694, 2.895013, 6.775563], [3.115098, 0.697765, 6.476418], [6.137293, 5.381029, 5.18991], [9.239384, 3.681266, 15.774094], [7.677446, 1.522524, 16.31898], [9.214918, -0.503199, 17.045896], [7.659404, 4.396145, 17.799613], [9.249905, 2.275224, 18.480251], [7.676429, 0.184847, 19.174929], [9.256197, -1.909203, 19.877901], [7.68313, 6.066249, 0.341279], [9.265521, 3.952739, 1.062686], [7.693546, 1.890395, 1.767623], [9.278931, -0.261598, 2.40839], [7.671841, 4.663677, 3.169348], [9.293877, 2.597724, 3.977315], [7.747581, 0.443791, 4.417454], [7.531669, -1.187493, 15.00686], [7.767944, 3.193118, 13.783604], [6.231527, 0.957112, 13.695156], [8.031548, -1.235323, 12.590573], [6.321681, 3.63565, 11.769714], [7.885083, 1.496296, 11.247732], [6.353552, -0.556666, 10.571239], [7.899522, 4.305471, 9.728889], [6.311288, 2.237901, 9.057944], [7.868567, 0.079885, 8.489437], [6.313777, 5.023107, 7.724562], [7.868892, 2.849851, 6.800163], [6.237575, 0.739045, 6.475327], [9.363742, 5.188201, 5.215238]]}}, {"cell": "Σ5(210) tilt boundary with one Se", "site": "in place of one Mo, 0.3 Å from site 4, 12 neighbours at 2.53–3.43 Å and the next at 3.94", "energy_from_the_grain_eV": -1.764, "k_mesh": [4, 5, 2], "energy_eV": -417770.3024886775, "stress_GPa": [[1.6653, -0.0124, 0.3353], [-0.0124, 2.3864, -0.5409], [0.3353, -0.5409, -0.8809]], "total_site_moment_bohr_magnetons": 0.0, "start_made_by": "relaxation in the learned potential PET-OMat", "start_angstrom": {"symbols": ["Mo", "Mo", "Mo", "Mo", "Mo", "Mo", "Mo", "Mo", "Mo", "Mo", "Mo", "Mo", "Mo", "Mo", "Mo", "Mo", "Mo", "Mo", "Mo", "Mo", "Mo", "Mo", "Mo", "Mo", "Se", "Mo", "Mo", "Mo", "Mo", "Mo", "Mo", "Mo", "Mo", "Mo", "Mo", "Mo", "Mo", "Mo", "Mo", "Mo", "Mo", "Mo", "Mo", "Mo", "Mo", "Mo", "Mo", "Mo", "Mo", "Mo", "Mo", "Mo", "Mo", "Mo", "Mo", "Mo", "Mo", "Mo", "Mo", "Mo", "Mo", "Mo", "Mo", "Mo", "Mo", "Mo", "Mo", "Mo", "Mo", "Mo", "Mo", "Mo", "Mo", "Mo", "Mo", "Mo", "Mo", "Mo", "Mo", "Mo", "Mo", "Mo", "Mo", "Mo"], "cell": [[9.4533, 0.0, 0.0], [0.0, 7.046074, 0.0], [0.0, -3.053299, 20.233088]], "positions": [[2.989427, 3.572955, 15.828774], [1.433447, 1.41589, 16.310498], [2.974758, -0.638967, 17.101726], [1.414588, 4.270632, 17.837335], [2.996955, 2.136332, 18.497852], [1.422722, 0.043127, 19.199017], [2.994005, -2.069585, 19.923524], [1.418347, 5.899076, 0.375694], [3.000864, 3.79828, 1.088171], [1.42243, 1.698808, 1.785031], [2.991389, -0.427662, 2.464396], [1.396779, 4.480567, 3.215528], [3.009129, 2.434279, 3.950472], [1.414533, 0.277171, 4.483902], [1.334455, -1.196401, 15.026536], [1.472915, 3.350979, 13.794906], [9.360389, 1.090908, 13.545619], [1.59065, -1.028589, 12.597411], [9.414081, 3.875896, 11.776891], [1.529134, 1.75654, 11.229916], [9.420614, -0.290522, 10.615244], [1.518068, 4.545896, 9.683502], [9.402857, 2.433437, 9.039747], [1.54547, 0.332046, 8.544696], [0.005617, 5.263631, 7.709449], [1.509957, 2.945175, 6.264295], [9.358092, 0.7008, 6.500903], [2.892954, 5.133522, 5.28009], [6.142168, 3.572955, 15.828774], [4.584473, 1.416345, 16.310382], [6.128075, -0.638967, 17.101726], [4.565925, 4.271812, 17.835721], [6.147997, 2.136332, 18.497852], [4.573267, 0.045126, 19.20193], [6.142832, -2.069585, 19.923524], [4.568418, 5.898904, 0.376385], [6.14567, 3.79828, 1.088171], [4.572476, 1.699308, 1.78697], [6.140462, -0.427662, 2.464396], [4.551416, 4.477494, 3.218804], [6.159818, 2.434279, 3.950472], [4.565797, 0.28106, 4.493559], [4.490073, -1.194691, 15.027129], [4.631442, 3.349936, 13.807103], [3.056517, 1.098056, 13.57953], [4.732267, -1.029561, 12.596379], [3.110114, 3.854751, 11.78452], [4.676207, 1.735705, 11.243849], [3.11838, -0.329557, 10.575394], [4.693964, 4.53027, 9.770593], [3.089808, 2.469121, 9.021316], [4.687431, 0.356603, 8.530033], [3.274993, 5.20577, 7.736751], [4.633739, 3.020098, 6.760233], [3.047874, 0.732767, 6.488206], [6.087193, 5.133522, 5.28009], [9.292447, 3.570203, 15.832572], [7.735499, 1.41589, 16.310498], [9.278066, -0.639424, 17.103756], [7.717263, 4.270632, 17.837335], [9.299126, 2.133528, 18.499815], [7.723813, 0.043127, 19.199017], [9.295068, -2.070862, 19.917113], [7.71849, 5.899076, 0.375694], [9.299917, 3.796053, 1.09188], [7.722523, 1.698808, 1.785031], [9.292575, -0.433285, 2.460207], [7.706054, 4.480567, 3.215528], [9.311123, 2.420726, 3.939838], [7.717062, 0.277171, 4.483902], [7.645691, -1.196401, 15.026536], [7.78997, 3.350979, 13.794906], [6.210962, 1.098056, 13.57953], [7.873884, -1.028589, 12.597411], [6.264749, 3.854751, 11.78452], [7.823281, 1.75654, 11.229916], [6.269549, -0.329557, 10.575394], [7.869861, 4.545896, 9.683502], [6.262607, 2.469121, 9.021316], [7.829392, 0.332046, 8.544696], [6.189541, 5.20577, 7.736751], [7.757522, 2.945175, 6.264295], [6.21501, 0.732767, 6.488206], [9.216723, 5.142889, 5.227578]]}, "relaxed_by_dft_angstrom": {"symbols": ["Mo", "Mo", "Mo", "Mo", "Mo", "Mo", "Mo", "Mo", "Mo", "Mo", "Mo", "Mo", "Mo", "Mo", "Mo", "Mo", "Mo", "Mo", "Mo", "Mo", "Mo", "Mo", "Mo", "Mo", "Se", "Mo", "Mo", "Mo", "Mo", "Mo", "Mo", "Mo", "Mo", "Mo", "Mo", "Mo", "Mo", "Mo", "Mo", "Mo", "Mo", "Mo", "Mo", "Mo", "Mo", "Mo", "Mo", "Mo", "Mo", "Mo", "Mo", "Mo", "Mo", "Mo", "Mo", "Mo", "Mo", "Mo", "Mo", "Mo", "Mo", "Mo", "Mo", "Mo", "Mo", "Mo", "Mo", "Mo", "Mo", "Mo", "Mo", "Mo", "Mo", "Mo", "Mo", "Mo", "Mo", "Mo", "Mo", "Mo", "Mo", "Mo", "Mo", "Mo"], "cell": [[9.4533, 0.0, 0.0], [0.0, 7.046074, 0.0], [0.0, -3.053299, 20.233088]], "positions": [[2.968356, 3.532603, 15.838692], [1.415055, 1.374206, 16.300872], [2.916484, -0.681709, 17.104611], [1.378681, 4.235928, 17.843309], [2.964376, 2.094317, 18.494942], [1.392391, 0.002896, 19.193561], [2.961147, -2.111577, 19.915793], [1.386865, 5.857723, 0.375812], [2.965048, 3.751766, 1.083028], [1.390304, 1.644478, 1.784574], [2.969153, -0.468707, 2.455435], [1.375835, 4.426802, 3.20914], [2.971977, 2.367724, 3.935756], [1.407505, 0.196918, 4.508228], [1.215106, -1.215705, 15.005193], [1.51677, 3.371473, 13.808677], [9.388095, 1.130539, 13.542548], [1.669262, -0.975115, 12.576556], [9.467313, 3.940569, 11.808201], [1.576908, 1.827658, 11.229018], [9.476586, -0.246045, 10.613516], [1.588579, 4.611212, 9.671364], [9.449763, 2.502229, 9.078786], [1.575729, 0.395468, 8.544803], [-0.025441, 5.390217, 7.750834], [1.50852, 2.982295, 6.183398], [9.356874, 0.811226, 6.502516], [2.965671, 5.097469, 5.204929], [6.12045, 3.539274, 15.839947], [4.566008, 1.378397, 16.29574], [6.070628, -0.67947, 17.108065], [4.528738, 4.235881, 17.84268], [6.118756, 2.095862, 18.495941], [4.542106, 0.00643, 19.192812], [6.108005, -2.113773, 19.920217], [4.540994, 5.85707, 0.372749], [6.115473, 3.751503, 1.085266], [4.546493, 1.648095, 1.780793], [6.119349, -0.473625, 2.469327], [4.544573, 4.429385, 3.193304], [6.139069, 2.368647, 3.941237], [4.551425, 0.232958, 4.508967], [4.372777, -1.207758, 15.024018], [4.65349, 3.369765, 13.820428], [3.086111, 1.120815, 13.555541], [4.805391, -0.974251, 12.600661], [3.158068, 3.917531, 11.785024], [4.721263, 1.803596, 11.249955], [3.182042, -0.277895, 10.569392], [4.757936, 4.590507, 9.753216], [3.126663, 2.55216, 9.00651], [4.7341, 0.418262, 8.560442], [3.405774, 5.286013, 7.663053], [4.660193, 3.065586, 6.746623], [3.034967, 0.782831, 6.509039], [6.012981, 5.101814, 5.27783], [9.275401, 3.530548, 15.847396], [7.716989, 1.382345, 16.299376], [9.224223, -0.677231, 17.106383], [7.682101, 4.236753, 17.845165], [9.267311, 2.093491, 18.501562], [7.693218, 0.004061, 19.198003], [9.261483, -2.115621, 19.912423], [7.690462, 5.857176, 0.379871], [9.265739, 3.751213, 1.089363], [7.694929, 1.644139, 1.789074], [9.267786, -0.477307, 2.464296], [7.699094, 4.426776, 3.216449], [9.282899, 2.356337, 3.920169], [7.712838, 0.180286, 4.514132], [7.535096, -1.201962, 15.029379], [7.815879, 3.388714, 13.82225], [6.236197, 1.135487, 13.586941], [7.956405, -0.964144, 12.607835], [6.305397, 3.915316, 11.806915], [7.878155, 1.83121, 11.263902], [6.319426, -0.265414, 10.6023], [7.918632, 4.613756, 9.765891], [6.303039, 2.527797, 9.025369], [7.847387, 0.444744, 8.576026], [6.337394, 5.264561, 7.758807], [7.713295, 2.96163, 6.151916], [6.19397, 0.745332, 6.502157], [9.269712, 5.111882, 5.241442]]}}], "run_times": ["r²SCAN equation of state in the DFT code (1 atoms): 13 s on 16 vCPUs (Intel Xeon).", "vibrations with the learned potential PET-OMat (128 atoms): 84 s on 16 vCPUs (AMD EPYC).", "search for sites, and vibrations, with the learned potential PET-OMat, 4 runs (84 to 128 atoms): 91 to 162 s each on 16 vCPUs (Intel Xeon).", "r²SCAN relaxation, 10 runs (84 to 128 atoms): 46 to 1,341 s each on 16 vCPUs (AMD EPYC, Intel Xeon).", "search for the boundary's structure with the learned potential PET-OMat, 3 runs (84 to 108 atoms): 34 to 50 s each on 16 vCPUs (AMD EPYC).", "r²SCAN relaxation, 3 runs (96 atoms): 144 to 1,192 s each on 60 vCPUs (AMD EPYC, Intel Xeon)."]}